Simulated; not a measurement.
{"material": "ScB₂ on ZnS(110)", "family": "metallic compounds on III–V and II–VI semiconductors", "design": {"semiconductor": "ZnS", "face": "(110)", "contact": "ScB2"}, "name": "ScB₂ on ZnS(110)", "semiconductor": "ZnS", "semiconductor_face": "(110)", "contact": "ScB2", "contact_structure": "relaxed from COD 1510831", "contact_space_group": "P6/mmm", "spin": "none, so any magnetic order is left out", "terminating_element": null, "segregated_element": null, "method": "Periodic cells of alternating semiconductor and contact, each with two interfaces and its own orientation of the contact, which takes the strain. The learned potential PET-MAD chose each cell's endings and arrangement. Our DFT code then relaxed all but the semiconductor's middle in r²SCAN (PAW, 480 eV). A barrier joins r²SCAN's Fermi level to the bulk's HSE06 band edges through the electrostatic potential in that middle, with spin–orbit coupling in the valence edge. It and the interface energy are means of the cell's two interfaces. The interface energy is against the bulk semiconductor and the strained contact, whose strain energy is the learned potential's, at the chemical potentials given, which are in the middle of any range that is left free, and against the pure element for any added atoms. That with no reservoir has each cell at the potentials that favour it least, of those that the two crystals allow. A relaxation has settled once its forces are under 0.12 eV/Å and the next step promises under 0.03 eV, or once they are under 0.35 eV/Å and two steps have gained under 0.03 eV.", "check_against_measurements": {"summary": "This method failed its comparison with measurements on such contacts. Against 47 published barriers of cleanly laid contacts on III–V crystals, nearly all pure metals and two on an antimony-covered face, it was 0.30 eV off (root mean square), and 0.19 eV too low on average. The difference between two contacts on one crystal was 0.22 eV off, which is worse than the 0.17 eV of predicting none, though the difference between two semiconductors under one metal did beat that. These compounds, the ordered alloys and interface energies are unchecked. So these values are this method's, and aren't known to be a real contact's.", "properties": {}}, "notes": ["every interface is clean and at 0 K; the search lets the outer 3 to 4 Å of each crystal mix, which for a reactive metal can take up most or all of the contact, as that may be only 11 Å thick", "the search is short and can miss the lowest arrangement, and the barriers have no image lowering or band bending", "the k-mesh is shifted to leave out the zone's centre, so states at a band's very edge aren't sampled; a negative barrier means that the Fermi level lies in the band, and its size is rough", "VASP supplied the band edges' small steps from the k-mesh to the true extrema, and the spin–orbit shift", "the comparison with measurements above has no II–VI crystal; in a separate one, electron barriers on ZnS, ZnTe and CdTe were nearly 0.4 eV too low"], "caution": "Some of these results are doubtful; see the notes after them.", "electron_barrier_eV": 1.39, "hole_barrier_eV": 1.96, "hse06_band_gap_eV": 3.36, "interface_energy_J_per_m2": 0.55, "interface_energy_with_no_reservoir_J_per_m2": 2.49, "values_are": "means over the cells", "cells_without_a_result": 0, "barrier_standard_error_eV": 0.25, "barrier_standard_error_is": "from the difference between a cell's two interfaces", "chemical_potentials_against_the_elements_eV": {"Zn": -0.98, "S": -0.98, "Sc": -1.37, "B": -0.69}, "cells": [{"contact_face": "(0001)", "contact_strains_percent": [1.0, -1.0], "area_angstrom2": 102.6, "formula": "B96S67Sc60Zn58", "electron_barrier_eV": 1.59, "hole_barrier_eV": 1.77, "interface_energy_J_per_m2": 0.48, "rough_electron_barriers_at_the_semiconductors_upper_and_lower_faces_from_the_field_in_its_middle_eV": [1.87, 1.3], "k_mesh": [6, 2, 1], "largest_force_eV_per_angstrom": 0.058, "relaxation_settled": true, "thickest_mixed_layer_angstrom": 0.0, "contact_atoms": 156, "contact_atoms_over_3.6_angstrom_from_the_semiconductors": 120, "structure_from_the_learned_potential": {"lattice_angstrom": [[0.0, 5.388, 0.0], [-19.049, 0.0, 0.0], [-2.561, 0.753, 40.516]], "species": ["B", "B", "B", "B", "B", "B", "B", "B", "B", "B", "B", "B", "B", "B", "B", "B", "B", "B", "B", "B", "B", "B", "B", "B", "Sc", "Sc", "Sc", "Sc", "Sc", "Sc", "Sc", "Sc", "Sc", "Sc", "Sc", "Sc", "S", "S", "S", "S", "S", "S", "S", "S", "S", "S", "Zn", "Zn", "Zn", "Zn", "Zn", "Zn", "Zn", "Zn", "Zn", "Zn", "S", "S", "S", "S", "S", "S", "S", "S", "S", "S", "Zn", "Zn", "Zn", "Zn", "Zn", "S", "S", "S", "S", "S", "Zn", "Zn", "Zn", "Zn", "Zn", "S", "S", "S", "S", "S", "Zn", "Zn", "Zn", "Zn", "Zn", "S", "S", "S", "S", "S", "Zn", "Zn", "Zn", "Zn", "Zn", "S", "S", "S", "S", "S", "Zn", "Zn", "Zn", "Zn", "Zn", "S", "S", "S", "S", "S", "Zn", "Zn", "Zn", "Zn", "Zn", "S", "S", "S", "S", "S", "Zn", "Zn", "Zn", "Zn", "Zn", "S", "S", "Zn", "Zn", "S", "S", "S", "Zn", "Zn", "Zn", "Zn", "S", "Zn", "S", "S", "Zn", "S", "S", "Zn", "Zn", "Zn", "Zn", "Zn", "S", "S", "S", "S", "S", "S", "S", "Sc", "Sc", "Sc", "Sc", "Sc", "Sc", "Sc", "Sc", "Sc", "Sc", "Sc", "Sc", "B", "B", "B", "B", "B", "B", "B", "B", "B", "B", "B", "B", "B", "B", "B", "B", "B", "B", "B", "B", "B", "B", "B", "B", "Sc", "Sc", "Sc", "Sc", "Sc", "Sc", "Sc", "Sc", "Sc", "Sc", "Sc", "Sc", "B", "B", "B", "B", "B", "B", "B", "B", "B", "B", "B", "B", "B", "B", "B", "B", "B", "B", "B", "B", "B", "B", "B", "B", "Sc", "Sc", "Sc", "Sc", "Sc", "Sc", "Sc", "Sc", "Sc", "Sc", "Sc", "Sc", "B", "B", "B", "B", "B", "B", "B", "B", "B", "B", "B", "B", "B", "B", "B", "B", "B", "B", "B", "B", "B", "B", "B", "B", "Sc", "Sc", "Sc", "Sc", "Sc", "Sc", "Sc", "Sc", "Sc", "Sc", "Sc", "Sc"], "cartesian_positions_angstrom": [[-3.169, 4.301, -14.428], [-15.847, 4.297, -14.436], [-11.092, 3.467, -14.422], [-7.926, 3.469, -14.417], [-19.032, 4.278, -14.406], [-4.747, 3.43, -14.397], [-12.677, 0.771, -14.405], [-14.258, 1.638, -14.402], [-6.34, 0.776, -14.398], [-4.76, 1.645, -14.393], [-14.268, 3.426, -14.404], [-12.667, 4.339, -14.401], [-6.353, 4.343, -14.392], [-9.509, 0.821, -14.382], [-1.569, 1.578, -14.362], [-17.446, 1.576, -14.366], [-3.16, 0.689, -14.37], [-15.851, 0.685, -14.375], [-11.086, 1.718, -14.358], [-7.934, 1.72, -14.353], [-1.566, 3.391, -14.341], [-9.511, 4.36, -14.353], [-17.445, 3.389, -14.345], [-19.03, 0.657, -14.333], [-11.079, 5.322, -12.763], [-7.94, 5.322, -12.759], [-4.818, 5.249, -12.718], [-3.143, 2.466, -12.703], [-15.866, 2.466, -12.711], [-14.196, 5.241, -12.72], [-19.029, 2.449, -12.664], [-12.745, 2.559, -12.617], [-1.638, 5.15, -12.606], [-17.378, 5.147, -12.609], [-6.269, 2.563, -12.603], [-9.511, 2.641, -12.477], [-19.034, 4.203, -11.011], [-15.492, 4.112, -11.013], [-3.54, 4.109, -11.008], [-11.363, 3.734, -10.975], [-7.675, 3.732, -10.971], [-13.337, 1.352, -9.782], [-5.704, 1.351, -9.783], [-9.52, 1.28, -9.773], [-1.88, 1.495, -9.68], [-17.161, 1.497, -9.676], [-7.593, 5.444, -9.344], [-11.446, 5.445, -9.345], [-3.753, 0.21, -9.241], [-15.285, 0.209, -9.241], [-19.043, 0.245, -9.19], [-9.524, 2.646, -7.78], [-5.717, 2.682, -7.762], [-13.33, 2.682, -7.762], [-1.904, 2.77, -7.695], [-17.142, 2.77, -7.693], [-3.835, 4.056, -7.551], [-15.21, 4.056, -7.55], [-11.42, 4.002, -7.568], [-7.625, 4.002, -7.566], [0.002, 4.088, -7.512], [-13.322, 1.376, -5.782], [-9.523, 1.364, -5.784], [-5.724, 1.375, -5.782], [-1.915, 1.391, -5.762], [-17.131, 1.391, -5.761], [-11.424, 0.009, -5.692], [-7.62, 0.009, -5.69], [-3.818, 0.034, -5.666], [0.002, 0.064, -5.642], [-15.226, 0.034, -5.666], [-11.43, 4.041, -3.81], [-7.62, 4.041, -3.81], [-3.81, 4.041, -3.81], [0.0, 4.041, -3.81], [-15.24, 4.041, -3.81], [-9.525, 2.694, -3.81], [-5.715, 2.694, -3.81], [-1.905, 2.694, -3.81], [-17.144, 2.694, -3.81], [-13.335, 2.694, -3.81], [-9.525, 1.347, -1.905], [-5.715, 1.347, -1.905], [-1.905, 1.347, -1.905], [-17.144, 1.347, -1.905], [-13.335, 1.347, -1.905], [-7.62, 0.0, -1.905], [-3.81, 0.0, -1.905], [0.0, 0.0, -1.905], [-15.24, 0.0, -1.905], [-11.43, 0.0, -1.905], [-7.62, 4.041, 0.0], [-3.81, 4.041, 0.0], [0.0, 4.041, 0.0], [-15.24, 4.041, 0.0], [-11.43, 4.041, 0.0], [-5.715, 2.694, 0.0], [-1.905, 2.694, 0.0], [-17.144, 2.694, 0.0], [-13.335, 2.694, 0.0], [-9.525, 2.694, 0.0], [-5.715, 1.347, 1.905], [-1.905, 1.347, 1.905], [-17.144, 1.347, 1.905], [-13.335, 1.347, 1.905], [-9.525, 1.347, 1.905], [-3.81, 0.0, 1.905], [0.0, 0.0, 1.905], [-15.24, 0.0, 1.905], [-11.43, 0.0, 1.905], [-7.62, 0.0, 1.905], [-3.81, 4.041, 3.81], [0.0, 4.041, 3.81], [-15.24, 4.041, 3.81], [-11.43, 4.041, 3.81], [-7.62, 4.041, 3.81], [-1.905, 2.694, 3.81], [-17.144, 2.694, 3.81], [-13.335, 2.694, 3.81], [-9.525, 2.694, 3.81], [-5.715, 2.694, 3.81], [-1.905, 1.321, 5.675], [-17.154, 1.363, 5.71], [-13.328, 1.363, 5.71], [-9.527, 1.321, 5.675], [-5.716, 1.294, 5.691], [-0.013, -0.02, 5.752], [-15.241, 0.038, 5.708], [-11.419, -0.019, 5.752], [-7.631, -0.042, 5.753], [-3.801, -0.042, 5.753], [-7.627, 3.933, 7.632], [-3.806, 3.934, 7.634], [-17.149, 2.81, 7.53], [-13.334, 2.81, 7.531], [-11.415, 4.063, 7.7], [-15.241, 4.14, 7.67], [-0.019, 4.062, 7.7], [-5.716, 2.642, 7.575], [-9.549, 2.6, 7.624], [-1.885, 2.6, 7.623], [-7.687, 5.285, 9.511], [-5.714, 1.145, 9.398], [-3.743, 5.284, 9.514], [-17.146, 1.486, 9.425], [-13.335, 1.488, 9.426], [-15.24, 0.181, 9.524], [-9.468, 1.255, 9.448], [-1.963, 1.256, 9.448], [-0.016, 0.132, 9.579], [-11.416, 0.133, 9.576], [-13.452, 2.392, 11.527], [-17.042, 2.38, 11.53], [-5.709, 1.562, 11.596], [-15.25, 4.93, 11.874], [-3.928, 4.454, 11.935], [-7.514, 4.454, 11.935], [-11.97, 4.943, 11.939], [-18.528, 4.941, 11.942], [-1.239, 2.29, 12.156], [-10.21, 2.298, 12.156], [-5.72, 3.382, 13.678], [-13.642, 0.536, 13.645], [-16.852, 0.533, 13.649], [-15.246, 3.214, 13.698], [-0.971, 0.559, 13.759], [-10.468, 0.559, 13.755], [-11.993, 3.234, 13.741], [-18.498, 3.229, 13.742], [-2.604, 3.314, 13.789], [-8.838, 3.313, 13.79], [-7.287, 0.666, 13.812], [-4.155, 0.666, 13.814], [-15.244, 1.432, 15.396], [-13.649, 4.143, 15.405], [-16.84, 4.141, 15.407], [-12.059, 1.451, 15.431], [-18.429, 1.448, 15.434], [-5.721, 5.116, 15.476], [-15.246, 5.037, 15.435], [-7.281, 2.433, 15.483], [-4.161, 2.432, 15.485], [-10.472, 4.162, 15.473], [-0.967, 4.159, 15.477], [-13.65, 2.344, 15.453], [-16.842, 2.342, 15.455], [-8.876, 5.1, 15.494], [-2.567, 5.099, 15.496], [-8.894, 1.501, 15.505], [-2.545, 1.499, 15.509], [-12.066, 5.052, 15.484], [-18.426, 5.049, 15.487], [-7.286, 4.217, 15.526], [-4.154, 4.216, 15.528], [-5.72, 1.537, 15.535], [-0.981, 2.373, 15.55], [-10.462, 2.375, 15.547], [-0.959, 0.582, 17.276], [-18.416, 3.266, 17.255], [-4.137, 0.608, 17.288], [-2.551, 3.291, 17.286], [-7.303, 0.611, 17.287], [-5.72, 3.305, 17.292], [-10.482, 0.586, 17.272], [-8.89, 3.295, 17.284], [-13.66, 0.57, 17.233], [-12.075, 3.271, 17.252], [-16.83, 0.567, 17.235], [-15.246, 3.258, 17.224], [-18.415, 1.473, 19.021], [-16.828, 4.165, 19.009], [-2.542, 1.484, 19.044], [-0.953, 4.171, 19.034], [-5.718, 1.492, 19.052], [-4.131, 4.183, 19.05], [-8.896, 1.49, 19.04], [-7.306, 4.187, 19.048], [-12.073, 1.48, 19.018], [-10.485, 4.179, 19.03], [-15.244, 1.473, 19.004], [-13.66, 4.17, 19.008], [-18.416, 5.068, 19.025], [-16.83, 2.371, 19.013], [-2.545, 5.079, 19.043], [-0.956, 2.379, 19.038], [-5.72, 5.087, 19.049], [-4.133, 2.389, 19.048], [-8.895, 5.086, 19.04], [-7.307, 2.393, 19.046], [-12.074, 5.075, 19.022], [-10.485, 2.387, 19.035], [-15.245, 5.066, 19.008], [-13.66, 2.375, 19.011], [-0.954, 0.581, 20.81], [-18.415, 3.274, 20.801], [-4.13, 0.587, 20.822], [-2.542, 3.277, 20.816], [-7.309, 0.595, 20.819], [-5.719, 3.285, 20.822], [-10.488, 0.597, 20.805], [-8.899, 3.291, 20.812], [-13.66, 0.591, 20.792], [-12.075, 3.288, 20.797], [-16.829, 0.582, 20.794], [-15.244, 3.28, 20.791], [-18.416, 1.473, 22.578], [-16.829, 4.174, 22.569], [-2.541, 1.47, 22.591], [-0.954, 4.164, 22.584], [-5.717, 1.479, 22.592], [-4.128, 4.167, 22.591], [-8.898, 1.494, 22.583], [-7.307, 4.18, 22.585], [-12.071, 1.498, 22.573], [-10.485, 4.192, 22.574], [-15.242, 1.488, 22.569], [-13.657, 4.189, 22.566], [-18.416, 5.068, 22.573], [-16.829, 2.382, 22.571], [-2.542, 5.063, 22.586], [-0.955, 2.371, 22.584], [-5.72, 5.074, 22.587], [-4.13, 2.374, 22.592], [-8.9, 5.088, 22.582], [-7.31, 2.389, 22.587], [-12.072, 5.092, 22.574], [-10.487, 2.399, 22.579], [-15.241, 5.082, 22.568], [-13.657, 2.395, 22.57], [-0.957, 0.564, 24.354], [-18.419, 3.266, 24.343], [-4.128, 0.566, 24.36], [-2.542, 3.252, 24.366], [-7.313, 0.594, 24.345], [-5.717, 3.27, 24.352], [-10.492, 0.622, 24.348], [-8.904, 3.303, 24.346], [-13.652, 0.619, 24.343], [-12.072, 3.316, 24.344], [-16.826, 0.588, 24.335], [-15.239, 3.298, 24.336]]}, "structure_relaxed_in_r2scan": {"lattice_angstrom": [[0.0, 5.388, 0.0], [-19.049, 0.0, 0.0], [-2.556, 0.757, 40.424]], "species": ["B", "B", "B", "B", "B", "B", "B", "B", "B", "B", "B", "B", "B", "B", "B", "B", "B", "B", "B", "B", "B", "B", "B", "B", "Sc", "Sc", "Sc", "Sc", "Sc", "Sc", "Sc", "Sc", "Sc", "Sc", "Sc", "Sc", "S", "S", "S", "S", "S", "S", "S", "S", "S", "S", "Zn", "Zn", "Zn", "Zn", "Zn", "Zn", "Zn", "Zn", "Zn", "Zn", "S", "S", "S", "S", "S", "S", "S", "S", "S", "S", "Zn", "Zn", "Zn", "Zn", "Zn", "S", "S", "S", "S", "S", "Zn", "Zn", "Zn", "Zn", "Zn", "S", "S", "S", "S", "S", "Zn", "Zn", "Zn", "Zn", "Zn", "S", "S", "S", "S", "S", "Zn", "Zn", "Zn", "Zn", "Zn", "S", "S", "S", "S", "S", "Zn", "Zn", "Zn", "Zn", "Zn", "S", "S", "S", "S", "S", "Zn", "Zn", "Zn", "Zn", "Zn", "S", "S", "S", "S", "S", "Zn", "Zn", "Zn", "Zn", "Zn", "S", "S", "Zn", "Zn", "S", "S", "S", "Zn", "Zn", "Zn", "Zn", "S", "Zn", "S", "S", "Zn", "S", "S", "Zn", "Zn", "Zn", "Zn", "Zn", "S", "S", "S", "S", "S", "S", "S", "Sc", "Sc", "Sc", "Sc", "Sc", "Sc", "Sc", "Sc", "Sc", "Sc", "Sc", "Sc", "B", "B", "B", "B", "B", "B", "B", "B", "B", "B", "B", "B", "B", "B", "B", "B", "B", "B", "B", "B", "B", "B", "B", "B", "Sc", "Sc", "Sc", "Sc", "Sc", "Sc", "Sc", "Sc", "Sc", "Sc", "Sc", "Sc", "B", "B", "B", "B", "B", "B", "B", "B", "B", "B", "B", "B", "B", "B", "B", "B", "B", "B", "B", "B", "B", "B", "B", "B", "Sc", "Sc", "Sc", "Sc", "Sc", "Sc", "Sc", "Sc", "Sc", "Sc", "Sc", "Sc", "B", "B", "B", "B", "B", "B", "B", "B", "B", "B", "B", "B", "B", "B", "B", "B", "B", "B", "B", "B", "B", "B", "B", "B", "Sc", "Sc", "Sc", "Sc", "Sc", "Sc", "Sc", "Sc", "Sc", "Sc", "Sc", "Sc"], "cartesian_positions_angstrom": [[-3.175, 4.298, -14.381], [-15.851, 4.295, -14.388], [-11.102, 3.449, -14.372], [-7.927, 3.451, -14.368], [-19.037, 4.286, -14.365], [-4.744, 3.419, -14.347], [-12.684, 0.759, -14.339], [-14.27, 1.628, -14.337], [-6.344, 0.761, -14.332], [-4.758, 1.63, -14.328], [-14.282, 3.416, -14.354], [-12.673, 4.33, -14.353], [-6.356, 4.333, -14.346], [-9.516, 0.8, -14.32], [-1.57, 1.574, -14.306], [-17.456, 1.574, -14.31], [-3.166, 0.688, -14.327], [-15.858, 0.686, -14.332], [-11.096, 1.691, -14.313], [-7.934, 1.693, -14.307], [-1.57, 3.39, -14.31], [-9.515, 4.346, -14.316], [-17.454, 3.389, -14.312], [-19.036, 0.667, -14.32], [-11.085, 5.274, -12.733], [-7.947, 5.276, -12.732], [-4.81, 5.212, -12.709], [-3.14, 2.477, -12.689], [-15.885, 2.475, -12.694], [-14.215, 5.21, -12.713], [-19.036, 2.464, -12.652], [-12.74, 2.56, -12.633], [-1.639, 5.131, -12.613], [-17.386, 5.131, -12.616], [-6.289, 2.562, -12.628], [-9.516, 2.628, -12.519], [-19.037, 4.212, -10.996], [-15.523, 4.122, -10.993], [-3.506, 4.123, -10.988], [-11.354, 3.686, -10.952], [-7.685, 3.687, -10.951], [-13.349, 1.342, -9.81], [-5.694, 1.341, -9.812], [-9.521, 1.246, -9.792], [-1.877, 1.514, -9.663], [-17.163, 1.514, -9.663], [-7.588, 5.423, -9.371], [-11.456, 5.424, -9.37], [-3.74, 0.216, -9.243], [-15.301, 0.215, -9.244], [-19.045, 0.262, -9.193], [-9.523, 2.637, -7.799], [-5.716, 2.68, -7.78], [-13.33, 2.68, -7.779], [-1.902, 2.783, -7.691], [-17.144, 2.783, -7.692], [-3.84, 4.063, -7.544], [-15.206, 4.062, -7.544], [-11.421, 4.001, -7.571], [-7.625, 4.0, -7.571], [0.002, 4.102, -7.504], [-13.32, 1.375, -5.784], [-9.524, 1.36, -5.786], [-5.727, 1.375, -5.785], [-1.917, 1.392, -5.758], [-17.13, 1.393, -5.758], [-11.425, 0.008, -5.692], [-7.622, 0.008, -5.692], [-3.822, 0.039, -5.661], [0.001, 0.073, -5.635], [-15.225, 0.039, -5.662], [-11.43, 4.041, -3.81], [-7.62, 4.041, -3.81], [-3.81, 4.041, -3.81], [0.0, 4.041, -3.81], [-15.24, 4.041, -3.81], [-9.525, 2.694, -3.81], [-5.715, 2.694, -3.81], [-1.905, 2.694, -3.81], [-17.144, 2.694, -3.81], [-13.335, 2.694, -3.81], [-9.525, 1.347, -1.905], [-5.715, 1.347, -1.905], [-1.905, 1.347, -1.905], [-17.144, 1.347, -1.905], [-13.335, 1.347, -1.905], [-7.62, 0.0, -1.905], [-3.81, 0.0, -1.905], [0.0, 0.0, -1.905], [-15.24, 0.0, -1.905], [-11.43, 0.0, -1.905], [-7.62, 4.041, 0.0], [-3.81, 4.041, 0.0], [0.0, 4.041, 0.0], [-15.24, 4.041, 0.0], [-11.43, 4.041, 0.0], [-5.715, 2.694, 0.0], [-1.905, 2.694, 0.0], [-17.144, 2.694, 0.0], [-13.335, 2.694, 0.0], [-9.525, 2.694, 0.0], [-5.715, 1.347, 1.905], [-1.905, 1.347, 1.905], [-17.144, 1.347, 1.905], [-13.335, 1.347, 1.905], [-9.525, 1.347, 1.905], [-3.81, 0.0, 1.905], [0.0, 0.0, 1.905], [-15.24, 0.0, 1.905], [-11.43, 0.0, 1.905], [-7.62, 0.0, 1.905], [-3.81, 4.041, 3.81], [0.0, 4.041, 3.81], [-15.24, 4.041, 3.81], [-11.43, 4.041, 3.81], [-7.62, 4.041, 3.81], [-1.905, 2.694, 3.81], [-17.144, 2.694, 3.81], [-13.335, 2.694, 3.81], [-9.525, 2.694, 3.81], [-5.715, 2.694, 3.81], [-1.904, 1.331, 5.685], [-17.156, 1.369, 5.716], [-13.324, 1.369, 5.715], [-9.526, 1.331, 5.684], [-5.715, 1.295, 5.689], [-0.014, -0.014, 5.754], [-15.24, 0.047, 5.706], [-11.416, -0.014, 5.755], [-7.632, -0.036, 5.758], [-3.798, -0.036, 5.757], [-7.623, 3.936, 7.632], [-3.807, 3.937, 7.633], [-17.143, 2.814, 7.544], [-13.336, 2.814, 7.544], [-11.416, 4.074, 7.705], [-15.24, 4.154, 7.668], [-0.014, 4.074, 7.705], [-5.715, 2.638, 7.584], [-9.55, 2.608, 7.64], [-1.88, 2.609, 7.64], [-7.687, 5.273, 9.529], [-5.715, 1.15, 9.402], [-3.742, 5.276, 9.528], [-17.135, 1.521, 9.459], [-13.344, 1.521, 9.46], [-15.24, 0.19, 9.53], [-9.469, 1.266, 9.469], [-1.959, 1.268, 9.471], [-0.004, 0.144, 9.595], [-11.426, 0.146, 9.596], [-13.516, 2.509, 11.537], [-16.966, 2.505, 11.537], [-5.717, 1.588, 11.596], [-15.243, 4.84, 11.847], [-3.955, 4.441, 11.935], [-7.477, 4.437, 11.934], [-11.98, 4.937, 11.926], [-18.506, 4.938, 11.926], [-1.218, 2.308, 12.168], [-10.217, 2.308, 12.166], [-5.718, 3.371, 13.733], [-13.647, 0.542, 13.666], [-16.839, 0.539, 13.666], [-15.244, 3.218, 13.745], [-0.957, 0.55, 13.765], [-10.482, 0.554, 13.766], [-11.989, 3.232, 13.754], [-18.498, 3.229, 13.752], [-2.611, 3.313, 13.8], [-8.829, 3.317, 13.8], [-7.293, 0.638, 13.833], [-4.148, 0.637, 13.834], [-15.244, 1.446, 15.4], [-13.65, 4.151, 15.432], [-16.838, 4.149, 15.433], [-12.061, 1.457, 15.439], [-18.427, 1.455, 15.44], [-5.72, 5.109, 15.483], [-15.244, 5.045, 15.428], [-7.288, 2.418, 15.474], [-4.152, 2.416, 15.474], [-10.475, 4.162, 15.488], [-0.964, 4.159, 15.489], [-13.647, 2.357, 15.453], [-16.843, 2.355, 15.454], [-8.882, 5.097, 15.482], [-2.557, 5.094, 15.484], [-8.894, 1.502, 15.504], [-2.544, 1.497, 15.503], [-12.07, 5.054, 15.477], [-18.419, 5.052, 15.476], [-7.29, 4.208, 15.519], [-4.147, 4.207, 15.521], [-5.72, 1.521, 15.513], [-0.978, 2.373, 15.542], [-10.46, 2.376, 15.541], [-0.957, 0.576, 17.258], [-18.415, 3.262, 17.25], [-4.134, 0.604, 17.277], [-2.546, 3.285, 17.272], [-7.304, 0.607, 17.277], [-5.72, 3.304, 17.288], [-10.482, 0.581, 17.259], [-8.894, 3.29, 17.274], [-13.658, 0.57, 17.23], [-12.073, 3.266, 17.251], [-16.831, 0.567, 17.23], [-15.244, 3.257, 17.228], [-18.415, 1.472, 19.006], [-16.829, 4.166, 18.996], [-2.542, 1.48, 19.022], [-0.954, 4.17, 19.02], [-5.719, 1.489, 19.027], [-4.13, 4.18, 19.03], [-8.896, 1.488, 19.022], [-7.308, 4.184, 19.027], [-12.074, 1.479, 19.007], [-10.485, 4.178, 19.016], [-15.244, 1.472, 18.996], [-13.66, 4.17, 18.995], [-18.416, 5.069, 19.004], [-16.83, 2.372, 18.997], [-2.543, 5.077, 19.022], [-0.955, 2.378, 19.021], [-5.72, 5.086, 19.028], [-4.131, 2.388, 19.031], [-8.896, 5.085, 19.021], [-7.308, 2.392, 19.028], [-12.072, 5.076, 19.006], [-10.483, 2.387, 19.017], [-15.244, 5.069, 18.992], [-13.66, 2.376, 18.995], [-0.951, 0.577, 20.78], [-18.417, 3.27, 20.778], [-4.13, 0.583, 20.79], [-2.542, 3.273, 20.789], [-7.311, 0.591, 20.791], [-5.718, 3.281, 20.794], [-10.488, 0.592, 20.781], [-8.895, 3.287, 20.788], [-13.66, 0.587, 20.77], [-12.072, 3.284, 20.774], [-16.826, 0.578, 20.771], [-15.246, 3.278, 20.77], [-18.416, 1.472, 22.538], [-16.831, 4.171, 22.537], [-2.542, 1.469, 22.544], [-0.955, 4.163, 22.549], [-5.719, 1.476, 22.549], [-4.129, 4.166, 22.555], [-8.897, 1.49, 22.546], [-7.308, 4.178, 22.552], [-12.072, 1.494, 22.542], [-10.484, 4.19, 22.542], [-15.244, 1.485, 22.536], [-13.658, 4.186, 22.534], [-18.417, 5.067, 22.536], [-16.83, 2.38, 22.536], [-2.542, 5.063, 22.546], [-0.956, 2.37, 22.552], [-5.72, 5.073, 22.548], [-4.131, 2.373, 22.558], [-8.899, 5.087, 22.546], [-7.309, 2.386, 22.55], [-12.071, 5.09, 22.542], [-10.485, 2.395, 22.544], [-15.242, 5.081, 22.534], [-13.657, 2.393, 22.535], [-0.956, 0.56, 24.296], [-18.42, 3.258, 24.303], [-4.13, 0.561, 24.3], [-2.542, 3.248, 24.323], [-7.313, 0.586, 24.299], [-5.716, 3.262, 24.309], [-10.49, 0.617, 24.308], [-8.9, 3.295, 24.299], [-13.652, 0.613, 24.303], [-12.072, 3.309, 24.291], [-16.824, 0.582, 24.29], [-15.241, 3.292, 24.292]]}}, {"contact_face": "(0001)", "contact_strains_percent": [1.0, -1.0], "area_angstrom2": 102.6, "formula": "B96S73Sc60Zn64", "electron_barrier_eV": 1.55, "hole_barrier_eV": 1.81, "interface_energy_J_per_m2": 0.51, "rough_electron_barriers_at_the_semiconductors_upper_and_lower_faces_from_the_field_in_its_middle_eV": [0.87, 2.23], "k_mesh": [4, 2, 1], "largest_force_eV_per_angstrom": 0.096, "relaxation_settled": true, "thickest_mixed_layer_angstrom": 0.0, "contact_atoms": 156, "contact_atoms_over_3.6_angstrom_from_the_semiconductors": 121, "structure_from_the_learned_potential": {"lattice_angstrom": [[-7.62, 5.388, 0.0], [-3.81, -10.776, 0.0], [-0.515, 6.061, 43.696]], "species": ["B", "B", "B", "B", "B", "B", "B", "B", "B", "B", "B", "B", "B", "B", "B", "B", "B", "B", "B", "B", "B", "B", "B", "B", "Sc", "Sc", "Sc", "Sc", "Sc", "Sc", "Sc", "Sc", "Sc", "Sc", "Sc", "Sc", "S", "S", "S", "S", "S", "S", "S", "Zn", "S", "S", "S", "S", "S", "Zn", "Zn", "Zn", "Zn", "Zn", "Zn", "Zn", "Zn", "Zn", "Zn", "S", "S", "S", "S", "S", "S", "S", "S", "S", "S", "Zn", "Zn", "Zn", "Zn", "Zn", "S", "S", "S", "S", "S", "Zn", "Zn", "Zn", "Zn", "Zn", "S", "S", "S", "S", "S", "Zn", "Zn", "Zn", "Zn", "Zn", "S", "S", "S", "S", "S", "Zn", "Zn", "Zn", "Zn", "Zn", "S", "S", "S", "S", "S", "Zn", "Zn", "Zn", "Zn", "Zn", "S", "S", "S", "S", "S", "Zn", "Zn", "Zn", "Zn", "Zn", "S", "S", "S", "S", "S", "Zn", "Zn", "Zn", "Zn", "Zn", "S", "S", "S", "S", "S", "Zn", "Zn", "Zn", "Zn", "Zn", "Zn", "Zn", "S", "Zn", "S", "Zn", "Zn", "S", "S", "S", "Zn", "Zn", "S", "S", "S", "S", "S", "Zn", "Zn", "Zn", "Zn", "Zn", "Zn", "S", "S", "S", "S", "S", "S", "Sc", "Sc", "Sc", "Sc", "Sc", "Sc", "Sc", "Sc", "Sc", "Sc", "Sc", "Sc", "B", "B", "B", "B", "B", "B", "B", "B", "B", "B", "B", "B", "B", "B", "B", "B", "B", "B", "B", "B", "B", "B", "B", "B", "Sc", "Sc", "Sc", "Sc", "Sc", "Sc", "Sc", "Sc", "Sc", "Sc", "Sc", "Sc", "B", "B", "B", "B", "B", "B", "B", "B", "B", "B", "B", "B", "B", "B", "B", "B", "B", "B", "B", "B", "B", "B", "B", "B", "Sc", "Sc", "Sc", "Sc", "Sc", "Sc", "Sc", "Sc", "Sc", "Sc", "Sc", "Sc", "B", "B", "B", "B", "B", "B", "B", "B", "B", "B", "B", "B", "B", "B", "B", "B", "B", "B", "B", "B", "B", "B", "B", "B", "Sc", "Sc", "Sc", "Sc", "Sc", "Sc", "Sc", "Sc", "Sc", "Sc", "Sc", "Sc"], "cartesian_positions_angstrom": [[-4.292, -4.601, -15.676], [-1.455, -3.272, -15.646], [-3.983, -1.461, -15.631], [-4.585, -7.774, -15.628], [-10.414, -2.544, -15.63], [-7.578, -1.192, -15.597], [-6.926, 5.081, -15.599], [-2.51, -4.752, -15.626], [-3.659, 1.678, -15.594], [-7.259, 1.948, -15.602], [-4.396, 3.302, -15.605], [-1.108, -0.143, -15.594], [-7.902, -4.332, -15.596], [-2.197, -1.619, -15.597], [-5.346, -6.119, -15.596], [-6.523, 0.301, -15.57], [-4.714, 0.161, -15.559], [-1.844, 1.516, -15.561], [-9.359, -1.045, -15.57], [-5.033, -2.957, -15.562], [-6.187, 3.45, -15.539], [-7.169, -5.976, -15.546], [-6.86, -2.818, -15.525], [-9.667, -4.19, -15.507], [-3.544, -6.247, -13.94], [-8.362, 0.509, -13.907], [-6.335, -7.601, -13.886], [-2.898, 0.067, -13.873], [-5.462, 1.774, -13.862], [-8.058, 3.549, -13.887], [-6.065, -4.471, -13.888], [-3.835, -9.455, -13.837], [-3.247, -3.076, -13.847], [-5.77, -1.323, -13.789], [-8.957, -5.903, -13.684], [-8.673, -2.648, -13.671], [-4.216, -4.65, -12.232], [-3.234, -7.841, -12.177], [-7.777, -4.378, -12.193], [-4.169, 2.914, -12.162], [-3.89, -1.238, -12.1], [-7.352, 4.909, -12.045], [-7.516, -0.804, -12.031], [-1.538, -3.345, -11.627], [-1.914, 1.413, -9.722], [-5.748, 1.362, -9.647], [-5.753, -3.889, -9.486], [-9.506, -3.916, -9.476], [-1.841, -4.067, -9.479], [-3.782, -10.518, -9.512], [-3.804, 0.272, -9.305], [-3.894, -5.054, -9.168], [-7.515, -0.012, -9.469], [-7.633, -5.033, -9.054], [-5.71, -8.152, -7.758], [-5.754, 2.64, -7.728], [-9.548, -2.696, -7.584], [-5.716, -2.664, -7.569], [-1.857, -2.617, -7.603], [-7.595, 4.084, -7.725], [-3.794, -1.329, -7.634], [-3.833, -6.728, -7.617], [-7.624, -6.798, -7.616], [-7.638, -1.345, -7.599], [-5.728, -4.047, -5.685], [-5.709, 1.368, -5.732], [-1.911, -4.023, -5.731], [-5.697, -9.412, -5.745], [-9.527, -4.054, -5.682], [-3.795, 0.02, -5.713], [-7.627, -5.418, -5.722], [-0.001, -0.018, -5.753], [-3.823, -5.382, -5.704], [-7.61, 0.026, -5.712], [-3.81, -1.347, -3.81], [-7.62, -6.735, -3.81], [-7.62, 4.041, -3.81], [-3.81, -6.735, -3.81], [-7.62, -1.347, -3.81], [-5.715, -8.082, -3.81], [-5.715, -2.694, -3.81], [-9.525, -2.694, -3.81], [-1.905, -2.694, -3.81], [-5.715, 2.694, -3.81], [-5.715, -9.429, -1.905], [-5.715, -4.041, -1.905], [-9.525, -4.041, -1.905], [-1.905, -4.041, -1.905], [-5.715, 1.347, -1.905], [-3.81, -5.388, -1.905], [-3.81, 0.0, -1.905], [-7.62, 0.0, -1.905], [-3.81, -10.776, -1.905], [-7.62, -5.388, -1.905], [-3.81, -6.735, 0.0], [-3.81, -1.347, 0.0], [-7.62, -1.347, 0.0], [-7.62, 4.041, 0.0], [-7.62, -6.735, 0.0], [-1.905, -2.694, 0.0], [-5.715, -8.082, 0.0], [-5.715, 2.694, 0.0], [-9.525, -2.694, 0.0], [-5.715, -2.694, 0.0], [-1.905, -4.041, 1.905], [-5.715, -9.429, 1.905], [-5.715, 1.347, 1.905], [-9.525, -4.041, 1.905], [-5.715, -4.041, 1.905], [-3.81, -10.776, 1.905], [-3.81, -5.388, 1.905], [-7.62, -5.388, 1.905], [-7.62, 0.0, 1.905], [-3.81, 0.0, 1.905], [-7.62, 4.041, 3.81], [-3.81, -6.735, 3.81], [-7.62, -6.735, 3.81], [-7.62, -1.347, 3.81], [-3.81, -1.347, 3.81], [-9.525, -2.694, 3.81], [-1.905, -2.694, 3.81], [-5.715, -2.694, 3.81], [-5.715, 2.694, 3.81], [-5.715, -8.082, 3.81], [-9.525, -4.053, 5.695], [-1.912, -4.033, 5.745], [-5.715, -4.032, 5.726], [-5.717, 1.35, 5.752], [-5.705, -9.435, 5.737], [-7.622, 0.005, 5.708], [-0.003, -0.017, 5.702], [-3.809, -0.0, 5.709], [-7.614, -5.383, 5.672], [-3.81, -5.381, 5.692], [-7.621, -6.789, 7.538], [-7.631, 4.01, 7.615], [-3.811, -6.728, 7.622], [-3.803, -1.302, 7.661], [-7.616, -1.315, 7.659], [-9.514, -2.665, 7.537], [-5.699, -2.649, 7.593], [-5.703, -8.104, 7.644], [-1.93, -2.703, 7.664], [-5.73, 2.642, 7.699], [-7.566, -5.353, 9.31], [-0.103, -0.012, 9.467], [-9.549, -4.158, 9.371], [-3.769, -5.333, 9.478], [-5.689, -4.018, 9.517], [-3.805, -0.015, 9.629], [-7.615, -0.013, 9.631], [-1.884, -4.027, 9.619], [-1.921, 1.393, 9.629], [-5.721, 1.373, 9.703], [-9.419, -2.538, 10.88], [-5.691, -2.351, 11.106], [-7.574, -6.721, 11.18], [-3.696, -6.765, 11.358], [-7.734, 4.055, 11.377], [-7.67, -1.361, 11.535], [-3.799, -1.265, 11.549], [-5.652, -8.008, 11.522], [-2.041, -2.697, 11.53], [-5.755, 2.855, 11.538], [-7.459, -5.37, 12.91], [-0.453, -0.571, 13.515], [-2.904, -6.465, 13.516], [-9.198, -4.292, 13.866], [-2.1, -3.535, 13.85], [-5.55, -4.623, 13.873], [-5.767, -8.273, 13.89], [-5.621, 3.009, 13.946], [-5.831, -0.326, 14.063], [-4.747, -6.498, 15.678], [-4.338, -3.345, 15.686], [-10.091, -6.027, 15.699], [-6.6, 1.522, 15.705], [-7.571, -7.862, 15.703], [-1.502, -1.988, 15.754], [-9.803, -2.836, 15.768], [-9.48, 0.216, 15.763], [-5.0, -9.691, 15.763], [-4.065, -0.223, 15.767], [-7.28, -4.662, 15.778], [-6.938, -1.577, 15.796], [-6.504, -6.35, 17.405], [-3.662, -5.0, 17.413], [-8.312, -6.204, 17.414], [-4.812, 1.428, 17.415], [-7.327, 3.222, 17.425], [-3.323, -1.876, 17.427], [-6.167, -3.218, 17.434], [-3.985, -8.136, 17.435], [-3.004, 1.285, 17.432], [-8.404, 1.726, 17.44], [-10.83, -4.401, 17.444], [-7.658, 0.084, 17.448], [-5.12, -1.718, 17.453], [-8.0, -3.058, 17.458], [-5.444, -4.848, 17.456], [-5.548, 3.071, 17.458], [-2.258, -0.364, 17.463], [-5.77, -7.992, 17.462], [-2.583, -3.51, 17.467], [-8.74, -1.411, 17.48], [-2.931, -6.64, 17.483], [-9.051, -4.551, 17.486], [-0.453, -0.521, 17.483], [-5.862, -0.076, 17.501], [-6.604, 1.585, 19.244], [-1.525, -2.012, 19.238], [-9.47, 0.241, 19.243], [-9.79, -2.901, 19.246], [-10.097, -6.051, 19.242], [-4.065, -0.212, 19.243], [-4.387, -3.358, 19.241], [-4.713, -6.494, 19.238], [-5.024, -9.638, 19.24], [-6.924, -1.56, 19.25], [-7.243, -4.704, 19.239], [-7.563, -7.842, 19.235], [-5.866, -0.066, 21.01], [-8.406, 1.73, 21.005], [-8.725, -1.411, 21.006], [-9.042, -4.554, 21.005], [-5.548, 3.077, 21.006], [-3.326, -1.862, 21.004], [-3.646, -5.004, 21.005], [-3.964, -8.146, 21.004], [-0.469, -0.514, 21.004], [-6.184, -3.208, 21.005], [-6.503, -6.351, 21.002], [-3.01, 1.282, 21.004], [-4.806, 1.434, 21.005], [-7.346, 3.23, 21.003], [-7.664, 0.087, 21.006], [-7.982, -3.055, 21.005], [-8.3, -6.198, 21.003], [-2.266, -0.363, 21.003], [-2.585, -3.505, 21.006], [-2.905, -6.646, 21.007], [-10.84, -4.402, 21.003], [-5.123, -1.71, 21.007], [-5.443, -4.851, 21.006], [-5.762, -7.995, 21.005], [-6.609, 1.586, 22.781], [-1.528, -2.006, 22.78], [-9.465, 0.239, 22.781], [-9.783, -2.903, 22.78], [-10.101, -6.046, 22.78], [-4.068, -0.211, 22.782], [-4.385, -3.353, 22.783], [-4.704, -6.495, 22.782], [-5.021, -9.638, 22.78], [-6.925, -1.557, 22.783], [-7.243, -4.699, 22.781], [-7.562, -7.842, 22.781], [-5.868, -0.063, 24.555], [-8.407, 1.731, 24.551], [-8.724, -1.41, 24.553], [-9.042, -4.552, 24.554], [-5.553, 3.081, 24.551], [-3.324, -1.863, 24.552], [-3.642, -5.004, 24.553], [-3.961, -8.144, 24.554], [-0.469, -0.513, 24.552], [-6.182, -3.206, 24.558], [-6.501, -6.347, 24.553], [-3.009, 1.284, 24.551], [-4.811, 1.436, 24.549], [-7.348, 3.232, 24.554], [-7.665, 0.088, 24.556], [-7.982, -3.053, 24.554], [-8.302, -6.193, 24.549], [-2.265, -0.362, 24.553], [-2.582, -3.505, 24.556], [-2.9, -6.646, 24.557], [-10.839, -4.4, 24.555], [-5.124, -1.71, 24.555], [-5.441, -4.85, 24.555], [-5.759, -7.992, 24.551], [-6.621, 1.594, 26.327], [-1.523, -2.012, 26.331], [-9.462, 0.241, 26.334], [-9.782, -2.902, 26.326], [-10.107, -6.044, 26.327], [-4.065, -0.212, 26.309], [-4.373, -3.36, 26.328], [-4.697, -6.492, 26.323], [-5.017, -9.639, 26.319], [-6.928, -1.554, 26.323], [-7.245, -4.691, 26.321], [-7.569, -7.831, 26.305]]}, "structure_relaxed_in_r2scan": {"lattice_angstrom": [[-7.62, 5.388, 0.0], [-3.81, -10.776, 0.0], [-0.518, 6.06, 43.638]], "species": ["B", "B", "B", "B", "B", "B", "B", "B", "B", "B", "B", "B", "B", "B", "B", "B", "B", "B", "B", "B", "B", "B", "B", "B", "Sc", "Sc", "Sc", "Sc", "Sc", "Sc", "Sc", "Sc", "Sc", "Sc", "Sc", "Sc", "S", "S", "S", "S", "S", "S", "S", "Zn", "S", "S", "S", "S", "S", "Zn", "Zn", "Zn", "Zn", "Zn", "Zn", "Zn", "Zn", "Zn", "Zn", "S", "S", "S", "S", "S", "S", "S", "S", "S", "S", "Zn", "Zn", "Zn", "Zn", "Zn", "S", "S", "S", "S", "S", "Zn", "Zn", "Zn", "Zn", "Zn", "S", "S", "S", "S", "S", "Zn", "Zn", "Zn", "Zn", "Zn", "S", "S", "S", "S", "S", "Zn", "Zn", "Zn", "Zn", "Zn", "S", "S", "S", "S", "S", "Zn", "Zn", "Zn", "Zn", "Zn", "S", "S", "S", "S", "S", "Zn", "Zn", "Zn", "Zn", "Zn", "S", "S", "S", "S", "S", "Zn", "Zn", "Zn", "Zn", "Zn", "S", "S", "S", "S", "S", "Zn", "Zn", "Zn", "Zn", "Zn", "Zn", "Zn", "S", "Zn", "S", "Zn", "Zn", "S", "S", "S", "Zn", "Zn", "S", "S", "S", "S", "S", "Zn", "Zn", "Zn", "Zn", "Zn", "Zn", "S", "S", "S", "S", "S", "S", "Sc", "Sc", "Sc", "Sc", "Sc", "Sc", "Sc", "Sc", "Sc", "Sc", "Sc", "Sc", "B", "B", "B", "B", "B", "B", "B", "B", "B", "B", "B", "B", "B", "B", "B", "B", "B", "B", "B", "B", "B", "B", "B", "B", "Sc", "Sc", "Sc", "Sc", "Sc", "Sc", "Sc", "Sc", "Sc", "Sc", "Sc", "Sc", "B", "B", "B", "B", "B", "B", "B", "B", "B", "B", "B", "B", "B", "B", "B", "B", "B", "B", "B", "B", "B", "B", "B", "B", "Sc", "Sc", "Sc", "Sc", "Sc", "Sc", "Sc", "Sc", "Sc", "Sc", "Sc", "Sc", "B", "B", "B", "B", "B", "B", "B", "B", "B", "B", "B", "B", "B", "B", "B", "B", "B", "B", "B", "B", "B", "B", "B", "B", "Sc", "Sc", "Sc", "Sc", "Sc", "Sc", "Sc", "Sc", "Sc", "Sc", "Sc", "Sc"], "cartesian_positions_angstrom": [[-4.292, -4.609, -15.653], [-1.453, -3.274, -15.618], [-3.978, -1.466, -15.602], [-4.585, -7.769, -15.615], [-10.422, -2.541, -15.607], [-7.57, -1.184, -15.573], [-6.93, 5.088, -15.578], [-2.504, -4.761, -15.593], [-3.656, 1.683, -15.566], [-7.264, 1.948, -15.546], [-4.396, 3.304, -15.588], [-1.109, -0.142, -15.58], [-7.896, -4.328, -15.573], [-2.191, -1.625, -15.573], [-5.344, -6.119, -15.565], [-6.521, 0.294, -15.561], [-4.72, 0.161, -15.531], [-1.84, 1.516, -15.515], [-9.362, -1.037, -15.559], [-5.04, -2.963, -15.545], [-6.182, 3.456, -15.542], [-7.162, -5.976, -15.538], [-6.847, -2.823, -15.525], [-9.682, -4.183, -15.513], [-3.546, -6.246, -13.939], [-8.338, 0.499, -13.918], [-6.34, -7.601, -13.878], [-2.916, 0.063, -13.885], [-5.463, 1.772, -13.874], [-8.042, 3.559, -13.919], [-6.058, -4.476, -13.87], [-3.848, -9.463, -13.843], [-3.266, -3.081, -13.856], [-5.759, -1.315, -13.785], [-8.963, -5.914, -13.661], [-8.669, -2.648, -13.657], [-4.217, -4.664, -12.212], [-3.208, -7.852, -12.184], [-7.77, -4.378, -12.181], [-4.191, 2.92, -12.162], [-3.846, -1.266, -12.07], [-7.377, 4.886, -12.037], [-7.514, -0.794, -12.019], [-1.577, -3.291, -11.615], [-1.914, 1.408, -9.704], [-5.744, 1.355, -9.638], [-5.758, -3.87, -9.488], [-9.51, -3.913, -9.47], [-1.844, -4.071, -9.488], [-3.778, -10.53, -9.521], [-3.805, 0.236, -9.35], [-3.906, -5.066, -9.215], [-7.515, -0.03, -9.496], [-7.632, -5.04, -9.08], [-5.712, -8.15, -7.755], [-5.748, 2.636, -7.731], [-9.552, -2.688, -7.586], [-5.719, -2.661, -7.568], [-1.86, -2.623, -7.616], [-7.594, 4.075, -7.714], [-3.794, -1.333, -7.63], [-3.838, -6.723, -7.626], [-7.625, -6.795, -7.618], [-7.638, -1.342, -7.596], [-5.728, -4.045, -5.678], [-5.71, 1.367, -5.722], [-1.912, -4.022, -5.724], [-5.698, -9.414, -5.735], [-9.525, -4.051, -5.677], [-3.796, 0.023, -5.725], [-7.628, -5.415, -5.731], [0.002, -0.013, -5.762], [-3.824, -5.382, -5.718], [-7.612, 0.03, -5.722], [-3.81, -1.347, -3.81], [-7.62, -6.735, -3.81], [-7.62, 4.041, -3.81], [-3.81, -6.735, -3.81], [-7.62, -1.347, -3.81], [-5.715, -8.082, -3.81], [-5.715, -2.694, -3.81], [-9.525, -2.694, -3.81], [-1.905, -2.694, -3.81], [-5.715, 2.694, -3.81], [-5.715, -9.429, -1.905], [-5.715, -4.041, -1.905], [-9.525, -4.041, -1.905], [-1.905, -4.041, -1.905], [-5.715, 1.347, -1.905], [-3.81, -5.388, -1.905], [-3.81, 0.0, -1.905], [-7.62, 0.0, -1.905], [-3.81, -10.776, -1.905], [-7.62, -5.388, -1.905], [-3.81, -6.735, 0.0], [-3.81, -1.347, 0.0], [-7.62, -1.347, 0.0], [-7.62, 4.041, 0.0], [-7.62, -6.735, 0.0], [-1.905, -2.694, 0.0], [-5.715, -8.082, 0.0], [-5.715, 2.694, 0.0], [-9.525, -2.694, 0.0], [-5.715, -2.694, 0.0], [-1.905, -4.041, 1.905], [-5.715, -9.429, 1.905], [-5.715, 1.347, 1.905], [-9.525, -4.041, 1.905], [-5.715, -4.041, 1.905], [-3.81, -10.776, 1.905], [-3.81, -5.388, 1.905], [-7.62, -5.388, 1.905], [-7.62, 0.0, 1.905], [-3.81, 0.0, 1.905], [-7.62, 4.041, 3.81], [-3.81, -6.735, 3.81], [-7.62, -6.735, 3.81], [-7.62, -1.347, 3.81], [-3.81, -1.347, 3.81], [-9.525, -2.694, 3.81], [-1.905, -2.694, 3.81], [-5.715, -2.694, 3.81], [-5.715, 2.694, 3.81], [-5.715, -8.082, 3.81], [-9.526, -4.052, 5.697], [-1.913, -4.032, 5.745], [-5.716, -4.03, 5.729], [-5.716, 1.351, 5.754], [-5.704, -9.434, 5.739], [-7.622, 0.005, 5.712], [-0.004, -0.019, 5.708], [-3.809, -0.001, 5.717], [-7.614, -5.385, 5.679], [-3.812, -5.383, 5.698], [-7.619, -6.784, 7.546], [-7.632, 4.011, 7.616], [-3.812, -6.727, 7.622], [-3.804, -1.3, 7.667], [-7.617, -1.314, 7.656], [-9.515, -2.664, 7.541], [-5.699, -2.648, 7.598], [-5.703, -8.103, 7.651], [-1.932, -2.699, 7.665], [-5.73, 2.645, 7.708], [-7.563, -5.352, 9.328], [-0.1, -0.015, 9.479], [-9.547, -4.154, 9.374], [-3.774, -5.346, 9.496], [-5.687, -4.016, 9.524], [-3.804, -0.016, 9.648], [-7.613, -0.009, 9.633], [-1.89, -4.03, 9.61], [-1.918, 1.393, 9.63], [-5.722, 1.376, 9.703], [-9.425, -2.556, 10.911], [-5.695, -2.357, 11.137], [-7.575, -6.723, 11.189], [-3.7, -6.761, 11.375], [-7.738, 4.059, 11.383], [-7.677, -1.355, 11.53], [-3.801, -1.263, 11.569], [-5.656, -8.019, 11.546], [-2.047, -2.703, 11.534], [-5.759, 2.856, 11.558], [-7.456, -5.397, 12.938], [-0.44, -0.554, 13.524], [-2.866, -6.328, 13.503], [-9.14, -4.237, 13.871], [-2.098, -3.534, 13.846], [-5.532, -4.669, 13.879], [-5.778, -8.328, 13.891], [-5.616, 3.017, 13.949], [-5.854, -0.343, 14.077], [-4.758, -6.502, 15.723], [-4.347, -3.352, 15.731], [-10.065, -6.032, 15.749], [-6.584, 1.525, 15.747], [-7.566, -7.866, 15.736], [-1.512, -2.009, 15.797], [-9.812, -2.86, 15.812], [-9.477, 0.245, 15.818], [-5.006, -9.678, 15.811], [-4.078, -0.206, 15.782], [-7.262, -4.661, 15.803], [-6.941, -1.571, 15.83], [-6.503, -6.348, 17.42], [-3.663, -5.0, 17.416], [-8.309, -6.197, 17.427], [-4.81, 1.43, 17.432], [-7.338, 3.228, 17.444], [-3.326, -1.864, 17.427], [-6.181, -3.212, 17.435], [-3.981, -8.136, 17.449], [-3.008, 1.287, 17.437], [-8.401, 1.734, 17.452], [-10.835, -4.405, 17.449], [-7.663, 0.089, 17.452], [-5.122, -1.707, 17.456], [-7.998, -3.062, 17.457], [-5.443, -4.849, 17.464], [-5.552, 3.078, 17.455], [-2.258, -0.363, 17.442], [-5.769, -7.991, 17.46], [-2.583, -3.502, 17.458], [-8.749, -1.411, 17.455], [-2.927, -6.644, 17.475], [-9.048, -4.552, 17.487], [-0.457, -0.521, 17.476], [-5.865, -0.076, 17.503], [-6.608, 1.581, 19.245], [-1.522, -2.007, 19.244], [-9.471, 0.237, 19.245], [-9.795, -2.908, 19.248], [-10.1, -6.053, 19.253], [-4.061, -0.212, 19.233], [-4.388, -3.357, 19.239], [-4.708, -6.491, 19.246], [-5.017, -9.639, 19.244], [-6.931, -1.565, 19.244], [-7.245, -4.709, 19.243], [-7.564, -7.842, 19.233], [-5.867, -0.066, 21.004], [-8.41, 1.731, 20.997], [-8.729, -1.411, 20.997], [-9.043, -4.553, 21.006], [-5.551, 3.077, 21.0], [-3.329, -1.861, 20.996], [-3.648, -5.002, 20.994], [-3.966, -8.145, 21.002], [-0.472, -0.515, 21.002], [-6.186, -3.208, 20.997], [-6.505, -6.351, 20.992], [-3.012, 1.283, 20.992], [-4.808, 1.434, 20.996], [-7.348, 3.232, 21.0], [-7.666, 0.087, 20.997], [-7.986, -3.056, 21.0], [-8.301, -6.197, 20.994], [-2.268, -0.361, 20.997], [-2.586, -3.503, 20.999], [-2.905, -6.646, 21.005], [-10.84, -4.4, 20.996], [-5.126, -1.707, 20.994], [-5.445, -4.848, 21.003], [-5.763, -7.993, 21.002], [-6.609, 1.581, 22.766], [-1.53, -2.007, 22.765], [-9.466, 0.235, 22.766], [-9.785, -2.906, 22.77], [-10.102, -6.049, 22.77], [-4.069, -0.212, 22.763], [-4.388, -3.355, 22.765], [-4.703, -6.498, 22.768], [-5.021, -9.638, 22.766], [-6.928, -1.562, 22.766], [-7.244, -4.699, 22.769], [-7.562, -7.842, 22.764], [-5.871, -0.064, 24.533], [-8.409, 1.731, 24.53], [-8.725, -1.41, 24.531], [-9.046, -4.553, 24.541], [-5.556, 3.078, 24.533], [-3.329, -1.862, 24.525], [-3.644, -5.002, 24.53], [-3.964, -8.145, 24.538], [-0.473, -0.515, 24.531], [-6.185, -3.204, 24.538], [-6.504, -6.347, 24.536], [-3.012, 1.282, 24.529], [-4.813, 1.437, 24.52], [-7.35, 3.232, 24.532], [-7.665, 0.089, 24.537], [-7.983, -3.051, 24.538], [-8.304, -6.193, 24.526], [-2.266, -0.362, 24.53], [-2.584, -3.504, 24.535], [-2.902, -6.645, 24.543], [-10.841, -4.402, 24.535], [-5.126, -1.706, 24.526], [-5.442, -4.847, 24.534], [-5.76, -7.992, 24.525], [-6.621, 1.59, 26.305], [-1.528, -2.021, 26.295], [-9.465, 0.242, 26.302], [-9.786, -2.909, 26.301], [-10.108, -6.055, 26.298], [-4.064, -0.212, 26.277], [-4.372, -3.356, 26.293], [-4.701, -6.494, 26.288], [-5.027, -9.649, 26.283], [-6.921, -1.55, 26.3], [-7.242, -4.693, 26.291], [-7.569, -7.837, 26.264]]}}, {"contact_face": "(10-10)", "contact_strains_percent": [4.0, -1.0], "area_angstrom2": 102.6, "formula": "B90S72Sc54Zn63", "electron_barrier_eV": 1.07, "hole_barrier_eV": 2.29, "interface_energy_J_per_m2": 0.52, "rough_electron_barriers_at_the_semiconductors_upper_and_lower_faces_from_the_field_in_its_middle_eV": [1.21, 0.92], "k_mesh": [4, 2, 1], "largest_force_eV_per_angstrom": 0.089, "relaxation_settled": true, "thickest_mixed_layer_angstrom": 0.0, "contact_atoms": 144, "contact_atoms_over_3.6_angstrom_from_the_semiconductors": 92, "structure_from_the_learned_potential": {"lattice_angstrom": [[-7.62, 5.388, 0.0], [-3.81, -10.776, 0.0], [3.762, -2.717, 41.819]], "species": ["Sc", "Sc", "Sc", "Sc", "Sc", "Sc", "Sc", "Sc", "Sc", "B", "B", "B", "B", "B", "B", "B", "B", "B", "B", "B", "B", "B", "B", "B", "B", "B", "B", "Sc", "Sc", "Sc", "Sc", "Sc", "Sc", "Sc", "Sc", "Sc", "S", "S", "S", "S", "S", "S", "Zn", "Zn", "S", "S", "S", "S", "S", "S", "Zn", "Zn", "Zn", "Zn", "Zn", "Zn", "Zn", "Zn", "Zn", "Zn", "S", "S", "S", "S", "S", "S", "S", "S", "S", "S", "Zn", "Zn", "Zn", "Zn", "Zn", "S", "S", "S", "S", "S", "Zn", "Zn", "Zn", "Zn", "Zn", "S", "S", "S", "S", "S", "Zn", "Zn", "Zn", "Zn", "Zn", "S", "S", "S", "S", "S", "Zn", "Zn", "Zn", "Zn", "Zn", "S", "S", "S", "S", "S", "Zn", "Zn", "Zn", "Zn", "Zn", "S", "S", "S", "S", "S", "Zn", "Zn", "Zn", "Zn", "Zn", "S", "S", "S", "S", "S", "Zn", "Zn", "Zn", "Zn", "Zn", "S", "S", "S", "S", "S", "Zn", "Zn", "Zn", "Zn", "Zn", "Zn", "Zn", "Zn", "Zn", "S", "S", "S", "S", "S", "Zn", "S", "Zn", "Zn", "Zn", "Zn", "S", "S", "S", "Zn", "S", "Zn", "S", "S", "S", "S", "S", "Sc", "Sc", "Sc", "Sc", "Sc", "Sc", "Sc", "Sc", "Sc", "B", "B", "B", "B", "B", "B", "B", "B", "B", "B", "B", "B", "B", "B", "B", "B", "B", "B", "Sc", "Sc", "Sc", "Sc", "Sc", "Sc", "Sc", "Sc", "Sc", "B", "B", "B", "B", "B", "B", "B", "B", "B", "B", "B", "B", "B", "B", "B", "B", "B", "B", "Sc", "Sc", "Sc", "Sc", "Sc", "Sc", "Sc", "Sc", "Sc", "B", "B", "B", "B", "B", "B", "B", "B", "B", "B", "B", "B", "B", "B", "B", "B", "B", "B", "Sc", "Sc", "Sc", "Sc", "Sc", "Sc", "Sc", "Sc", "Sc", "B", "B", "B", "B", "B", "B", "B", "B", "B", "B", "B", "B", "B", "B", "B", "B", "B", "B"], "cartesian_positions_angstrom": [[-5.69, -3.624, -16.41], [-8.227, -1.823, -16.401], [-3.149, -5.416, -16.401], [-1.024, -2.412, -16.381], [-6.097, 1.185, -16.371], [-10.335, -4.816, -16.367], [-3.553, -0.603, -16.368], [-7.799, -6.606, -16.356], [-5.273, -8.409, -16.352], [-3.357, -3.025, -15.506], [-5.899, -1.229, -15.5], [-8.438, 0.566, -15.494], [-7.992, -4.216, -15.489], [-5.48, -5.995, -15.482], [-2.931, -7.806, -15.47], [-6.31, 3.557, -15.425], [-1.235, -0.009, -15.421], [-3.774, 1.773, -15.395], [-2.091, -3.927, -14.687], [-4.623, -2.124, -14.688], [-7.176, -0.343, -14.671], [-9.264, -3.319, -14.67], [-6.711, -5.066, -14.662], [-4.202, -6.89, -14.657], [-7.584, 4.468, -14.622], [-5.07, 2.65, -14.584], [-2.478, 0.883, -14.539], [-4.857, 0.24, -13.683], [-6.93, -2.736, -13.694], [-4.44, -4.507, -13.692], [-2.32, -1.564, -13.68], [-7.391, 2.043, -13.669], [-3.957, -9.273, -13.655], [-9.498, -0.927, -13.66], [-6.571, -7.412, -13.613], [-9.023, -5.713, -13.604], [-2.099, -3.932, -12.731], [-4.637, -2.145, -12.718], [-9.195, -3.33, -12.702], [-7.174, -0.329, -12.693], [-4.259, -6.862, -12.673], [-7.618, 4.46, -12.631], [-2.703, 0.949, -12.116], [-4.854, 2.282, -11.772], [-7.724, -6.435, -11.532], [-5.707, -3.931, -9.701], [-1.888, 1.312, -9.731], [-5.712, 1.42, -9.623], [-1.907, -3.911, -9.582], [-9.522, -3.924, -9.569], [-7.613, -5.227, -9.52], [-3.832, -5.005, -9.121], [-11.352, -5.079, -9.114], [-7.676, 0.338, -9.111], [-3.806, 0.264, -9.115], [-5.74, -2.755, -7.727], [-5.728, -8.047, -7.713], [-9.51, -2.703, -7.649], [-1.905, -2.698, -7.622], [-5.674, 2.747, -7.641], [-7.6, -6.698, -7.682], [-3.809, -6.732, -7.637], [-7.602, -1.34, -7.606], [-7.614, 4.031, -7.587], [-3.831, -1.369, -7.578], [-5.718, -4.023, -5.747], [-5.709, 1.37, -5.751], [-1.912, -4.046, -5.718], [-5.711, -9.402, -5.781], [-9.512, -4.03, -5.721], [-3.804, 0.019, -5.676], [-7.608, -5.397, -5.72], [0.01, 0.024, -5.675], [-3.83, -5.391, -5.695], [-7.612, 0.01, -5.681], [-3.81, -1.347, -3.81], [-7.62, -6.735, -3.81], [-7.62, 4.041, -3.81], [-3.81, -6.735, -3.81], [-7.62, -1.347, -3.81], [-5.715, -8.082, -3.81], [-5.715, -2.694, -3.81], [-9.525, -2.694, -3.81], [-1.905, -2.694, -3.81], [-5.715, 2.694, -3.81], [-5.715, -9.429, -1.905], [-5.715, -4.041, -1.905], [-9.525, -4.041, -1.905], [-1.905, -4.041, -1.905], [-5.715, 1.347, -1.905], [-3.81, -5.388, -1.905], [-3.81, 0.0, -1.905], [-7.62, 0.0, -1.905], [-3.81, -10.776, -1.905], [-7.62, -5.388, -1.905], [-3.81, -6.735, 0.0], [-3.81, -1.347, 0.0], [-7.62, -1.347, 0.0], [-7.62, 4.041, 0.0], [-7.62, -6.735, 0.0], [-1.905, -2.694, 0.0], [-5.715, -8.082, 0.0], [-5.715, 2.694, 0.0], [-9.525, -2.694, 0.0], [-5.715, -2.694, 0.0], [-1.905, -4.041, 1.905], [-5.715, -9.429, 1.905], [-5.715, 1.347, 1.905], [-9.525, -4.041, 1.905], [-5.715, -4.041, 1.905], [-3.81, -10.776, 1.905], [-3.81, -5.388, 1.905], [-7.62, -5.388, 1.905], [-7.62, 0.0, 1.905], [-3.81, 0.0, 1.905], [-7.62, 4.041, 3.81], [-3.81, -6.735, 3.81], [-7.62, -6.735, 3.81], [-7.62, -1.347, 3.81], [-3.81, -1.347, 3.81], [-9.525, -2.694, 3.81], [-1.905, -2.694, 3.81], [-5.715, -2.694, 3.81], [-5.715, 2.694, 3.81], [-5.715, -8.082, 3.81], [-9.526, -4.062, 5.704], [-1.927, -4.035, 5.726], [-5.706, -4.034, 5.725], [-5.711, 1.348, 5.725], [-5.714, -9.447, 5.716], [-7.631, 0.021, 5.676], [0.001, -0.022, 5.722], [-3.813, -0.017, 5.734], [-7.606, -5.381, 5.691], [-3.819, -5.402, 5.722], [-7.621, -1.336, 7.549], [-7.616, -6.739, 7.608], [-7.636, 4.012, 7.651], [-3.813, -6.761, 7.655], [-3.815, -1.301, 7.717], [-9.518, -2.699, 7.577], [-5.703, -2.667, 7.618], [-1.942, -2.7, 7.627], [-5.709, 2.684, 7.618], [-5.724, -8.112, 7.602], [-7.569, -5.263, 9.39], [-7.586, 0.0, 9.46], [-3.796, -5.398, 9.554], [-7.677, 5.331, 9.568], [-5.643, -4.03, 9.505], [-9.592, -4.102, 9.482], [-1.888, -4.044, 9.562], [-1.968, 1.297, 9.559], [-5.69, 1.388, 9.6], [-3.886, -0.111, 9.762], [-7.552, -1.518, 11.122], [-5.634, -7.776, 11.01], [-9.561, -2.445, 11.048], [-5.761, 3.035, 11.178], [-1.957, -2.471, 11.214], [-7.531, -6.524, 11.39], [-7.682, 4.175, 11.617], [-3.801, -6.614, 11.602], [-5.761, -2.984, 11.662], [-3.931, -1.422, 11.716], [-6.732, -4.916, 13.014], [-9.294, -3.445, 13.601], [-2.191, -3.907, 13.605], [-2.432, 0.897, 13.636], [-5.182, 2.621, 13.684], [-7.133, -0.329, 13.722], [-2.362, -1.524, 14.561], [-9.553, -0.955, 14.586], [-4.486, -4.517, 14.58], [-4.84, 0.207, 14.614], [-6.932, -2.69, 14.632], [-4.01, -9.322, 14.646], [-6.583, -7.523, 14.646], [-7.457, 2.061, 14.664], [-9.194, -5.796, 14.664], [-6.822, -5.173, 15.495], [-4.246, -6.942, 15.525], [-4.653, -2.136, 15.572], [-7.646, 4.442, 15.58], [-9.307, -3.338, 15.614], [-2.537, 0.858, 15.627], [-2.139, -3.928, 15.622], [-7.189, -0.321, 15.664], [-5.114, 2.622, 15.667], [-5.519, -6.042, 16.373], [-2.981, -7.817, 16.394], [-8.046, -4.251, 16.392], [-3.417, -3.037, 16.417], [-1.273, -0.05, 16.433], [-8.484, 0.554, 16.435], [-3.819, 1.745, 16.436], [-5.917, -1.244, 16.449], [-6.394, 3.534, 16.45], [-3.21, -5.45, 17.313], [-5.729, -3.643, 17.316], [-7.844, -6.623, 17.33], [-8.266, -1.841, 17.332], [-3.615, -0.659, 17.339], [-5.292, -8.407, 17.335], [-10.397, -4.846, 17.339], [-1.079, -2.425, 17.344], [-6.155, 1.149, 17.368], [-2.97, -7.828, 18.235], [-8.494, 0.552, 18.244], [-6.368, 3.542, 18.262], [-8.053, -4.239, 18.227], [-5.933, -1.248, 18.255], [-3.82, 1.747, 18.247], [-5.518, -6.031, 18.236], [-3.401, -3.045, 18.242], [-1.287, -0.046, 18.252], [-9.325, -3.34, 19.125], [-7.212, -0.348, 19.14], [-5.093, 2.647, 19.146], [-6.786, -5.136, 19.126], [-4.67, -2.147, 19.141], [-2.552, 0.853, 19.142], [-4.248, -6.929, 19.128], [-2.136, -3.94, 19.134], [-7.636, 4.445, 19.151], [-7.0, -2.743, 20.036], [-4.882, 0.252, 20.047], [-6.577, -7.529, 20.038], [-4.462, -4.537, 20.034], [-2.345, -1.543, 20.043], [-4.037, -9.325, 20.039], [-9.542, -0.944, 20.034], [-7.427, 2.049, 20.048], [-9.117, -5.733, 20.039], [-9.326, -3.342, 20.93], [-7.21, -0.347, 20.938], [-5.092, 2.649, 20.948], [-6.787, -5.137, 20.931], [-4.669, -2.144, 20.938], [-2.552, 0.852, 20.946], [-4.248, -6.932, 20.93], [-2.132, -3.938, 20.936], [-7.633, 4.444, 20.948], [-8.059, -4.242, 21.834], [-5.94, -1.244, 21.837], [-3.823, 1.751, 21.849], [-5.521, -6.036, 21.834], [-3.4, -3.039, 21.839], [-1.283, -0.045, 21.851], [-2.979, -7.833, 21.832], [-8.481, 0.554, 21.837], [-6.363, 3.548, 21.851], [-5.732, -3.64, 22.73], [-3.612, -0.643, 22.741], [-5.308, -8.429, 22.738], [-3.192, -5.435, 22.726], [-1.073, -2.438, 22.742], [-10.388, -4.836, 22.74], [-8.272, -1.844, 22.727], [-6.153, 1.154, 22.741], [-7.848, -6.632, 22.742], [-8.061, -4.244, 23.636], [-5.938, -1.242, 23.633], [-3.82, 1.752, 23.656], [-5.521, -6.038, 23.635], [-3.398, -3.038, 23.635], [-1.28, -0.044, 23.658], [-2.98, -7.834, 23.628], [-8.478, 0.556, 23.634], [-6.36, 3.55, 23.657], [-6.793, -5.138, 24.536], [-4.67, -2.145, 24.53], [-2.551, 0.854, 24.55], [-4.251, -6.937, 24.519], [-2.131, -3.936, 24.528], [-7.629, 4.447, 24.551], [-9.33, -3.345, 24.522], [-7.211, -0.343, 24.524], [-5.092, 2.654, 24.552]]}, "structure_relaxed_in_r2scan": {"lattice_angstrom": [[-7.62, 5.388, 0.0], [-3.81, -10.776, 0.0], [3.759, -2.72, 41.846]], "species": ["Sc", "Sc", "Sc", "Sc", "Sc", "Sc", "Sc", "Sc", "Sc", "B", "B", "B", "B", "B", "B", "B", "B", "B", "B", "B", "B", "B", "B", "B", "B", "B", "B", "Sc", "Sc", "Sc", "Sc", "Sc", "Sc", "Sc", "Sc", "Sc", "S", "S", "S", "S", "S", "S", "Zn", "Zn", "S", "S", "S", "S", "S", "S", "Zn", "Zn", "Zn", "Zn", "Zn", "Zn", "Zn", "Zn", "Zn", "Zn", "S", "S", "S", "S", "S", "S", "S", "S", "S", "S", "Zn", "Zn", "Zn", "Zn", "Zn", "S", "S", "S", "S", "S", "Zn", "Zn", "Zn", "Zn", "Zn", "S", "S", "S", "S", "S", "Zn", "Zn", "Zn", "Zn", "Zn", "S", "S", "S", "S", "S", "Zn", "Zn", "Zn", "Zn", "Zn", "S", "S", "S", "S", "S", "Zn", "Zn", "Zn", "Zn", "Zn", "S", "S", "S", "S", "S", "Zn", "Zn", "Zn", "Zn", "Zn", "S", "S", "S", "S", "S", "Zn", "Zn", "Zn", "Zn", "Zn", "S", "S", "S", "S", "S", "Zn", "Zn", "Zn", "Zn", "Zn", "Zn", "Zn", "Zn", "Zn", "S", "S", "S", "S", "S", "Zn", "S", "Zn", "Zn", "Zn", "Zn", "S", "S", "S", "Zn", "S", "Zn", "S", "S", "S", "S", "S", "Sc", "Sc", "Sc", "Sc", "Sc", "Sc", "Sc", "Sc", "Sc", "B", "B", "B", "B", "B", "B", "B", "B", "B", "B", "B", "B", "B", "B", "B", "B", "B", "B", "Sc", "Sc", "Sc", "Sc", "Sc", "Sc", "Sc", "Sc", "Sc", "B", "B", "B", "B", "B", "B", "B", "B", "B", "B", "B", "B", "B", "B", "B", "B", "B", "B", "Sc", "Sc", "Sc", "Sc", "Sc", "Sc", "Sc", "Sc", "Sc", "B", "B", "B", "B", "B", "B", "B", "B", "B", "B", "B", "B", "B", "B", "B", "B", "B", "B", "Sc", "Sc", "Sc", "Sc", "Sc", "Sc", "Sc", "Sc", "Sc", "B", "B", "B", "B", "B", "B", "B", "B", "B", "B", "B", "B", "B", "B", "B", "B", "B", "B"], "cartesian_positions_angstrom": [[-5.69, -3.631, -16.405], [-8.224, -1.827, -16.398], [-3.143, -5.415, -16.396], [-1.018, -2.406, -16.376], [-6.09, 1.187, -16.364], [-10.331, -4.816, -16.366], [-3.545, -0.6, -16.364], [-7.792, -6.609, -16.356], [-5.268, -8.401, -16.355], [-3.352, -3.019, -15.5], [-5.898, -1.232, -15.487], [-8.436, 0.565, -15.492], [-7.99, -4.205, -15.51], [-5.465, -5.99, -15.504], [-2.927, -7.802, -15.468], [-6.319, 3.559, -15.444], [-1.224, -0.005, -15.438], [-3.775, 1.778, -15.407], [-2.089, -3.925, -14.688], [-4.624, -2.13, -14.684], [-7.179, -0.349, -14.671], [-9.265, -3.323, -14.675], [-6.716, -5.078, -14.655], [-4.191, -6.879, -14.669], [-7.583, 4.472, -14.64], [-5.067, 2.656, -14.597], [-2.472, 0.894, -14.555], [-4.878, 0.216, -13.681], [-6.934, -2.729, -13.678], [-4.424, -4.51, -13.68], [-2.305, -1.578, -13.679], [-7.392, 2.048, -13.662], [-3.943, -9.266, -13.646], [-9.494, -0.927, -13.645], [-6.546, -7.353, -13.617], [-9.016, -5.709, -13.584], [-2.095, -3.935, -12.734], [-4.635, -2.158, -12.708], [-9.186, -3.333, -12.703], [-7.164, -0.319, -12.674], [-4.264, -6.863, -12.658], [-7.618, 4.466, -12.624], [-2.728, 0.948, -12.195], [-4.835, 2.238, -11.815], [-7.76, -6.483, -11.484], [-5.719, -3.94, -9.667], [-1.878, 1.326, -9.722], [-5.743, 1.425, -9.591], [-1.918, -3.929, -9.567], [-9.516, -3.928, -9.546], [-7.62, -5.253, -9.531], [-3.843, -5.022, -9.124], [-11.36, -5.078, -9.124], [-7.676, 0.326, -9.105], [-3.818, 0.267, -9.201], [-5.737, -2.744, -7.722], [-5.73, -8.064, -7.736], [-9.514, -2.71, -7.641], [-1.916, -2.691, -7.633], [-5.683, 2.742, -7.649], [-7.603, -6.71, -7.659], [-3.815, -6.741, -7.621], [-7.611, -1.349, -7.588], [-7.623, 4.033, -7.58], [-3.831, -1.348, -7.606], [-5.717, -4.022, -5.733], [-5.712, 1.368, -5.733], [-1.914, -4.039, -5.708], [-5.715, -9.404, -5.768], [-9.514, -4.036, -5.702], [-3.808, 0.016, -5.694], [-7.607, -5.396, -5.729], [0.004, 0.025, -5.683], [-3.83, -5.389, -5.701], [-7.616, 0.014, -5.686], [-3.81, -1.347, -3.81], [-7.62, -6.735, -3.81], [-7.62, 4.041, -3.81], [-3.81, -6.735, -3.81], [-7.62, -1.347, -3.81], [-5.715, -8.082, -3.81], [-5.715, -2.694, -3.81], [-9.525, -2.694, -3.81], [-1.905, -2.694, -3.81], [-5.715, 2.694, -3.81], [-5.715, -9.429, -1.905], [-5.715, -4.041, -1.905], [-9.525, -4.041, -1.905], [-1.905, -4.041, -1.905], [-5.715, 1.347, -1.905], [-3.81, -5.388, -1.905], [-3.81, 0.0, -1.905], [-7.62, 0.0, -1.905], [-3.81, -10.776, -1.905], [-7.62, -5.388, -1.905], [-3.81, -6.735, 0.0], [-3.81, -1.347, 0.0], [-7.62, -1.347, 0.0], [-7.62, 4.041, 0.0], [-7.62, -6.735, 0.0], [-1.905, -2.694, 0.0], [-5.715, -8.082, 0.0], [-5.715, 2.694, 0.0], [-9.525, -2.694, 0.0], [-5.715, -2.694, 0.0], [-1.905, -4.041, 1.905], [-5.715, -9.429, 1.905], [-5.715, 1.347, 1.905], [-9.525, -4.041, 1.905], [-5.715, -4.041, 1.905], [-3.81, -10.776, 1.905], [-3.81, -5.388, 1.905], [-7.62, -5.388, 1.905], [-7.62, 0.0, 1.905], [-3.81, 0.0, 1.905], [-7.62, 4.041, 3.81], [-3.81, -6.735, 3.81], [-7.62, -6.735, 3.81], [-7.62, -1.347, 3.81], [-3.81, -1.347, 3.81], [-9.525, -2.694, 3.81], [-1.905, -2.694, 3.81], [-5.715, -2.694, 3.81], [-5.715, 2.694, 3.81], [-5.715, -8.082, 3.81], [-9.523, -4.056, 5.693], [-1.926, -4.033, 5.712], [-5.708, -4.03, 5.711], [-5.712, 1.353, 5.716], [-5.712, -9.444, 5.703], [-7.63, 0.026, 5.681], [0.005, -0.013, 5.725], [-3.814, -0.01, 5.74], [-7.604, -5.377, 5.7], [-3.822, -5.396, 5.726], [-7.619, -1.325, 7.534], [-7.614, -6.739, 7.588], [-7.635, 4.019, 7.616], [-3.81, -6.759, 7.62], [-3.81, -1.3, 7.68], [-9.51, -2.69, 7.58], [-5.704, -2.654, 7.619], [-1.939, -2.693, 7.623], [-5.71, 2.692, 7.625], [-5.721, -8.107, 7.6], [-7.552, -5.262, 9.387], [-7.575, 0.021, 9.467], [-3.791, -5.394, 9.537], [-7.67, 5.334, 9.549], [-5.638, -4.025, 9.468], [-9.579, -4.105, 9.448], [-1.883, -4.04, 9.529], [-1.966, 1.304, 9.527], [-5.682, 1.41, 9.592], [-3.889, -0.104, 9.738], [-7.554, -1.529, 11.075], [-5.639, -7.789, 11.013], [-9.558, -2.462, 11.056], [-5.745, 3.042, 11.216], [-1.96, -2.479, 11.218], [-7.515, -6.505, 11.377], [-7.683, 4.171, 11.545], [-3.796, -6.625, 11.528], [-5.772, -2.979, 11.655], [-3.939, -1.431, 11.632], [-6.777, -4.896, 13.021], [-9.303, -3.464, 13.583], [-2.203, -3.888, 13.597], [-2.423, 0.884, 13.632], [-5.174, 2.651, 13.677], [-7.148, -0.354, 13.728], [-2.353, -1.525, 14.591], [-9.55, -0.953, 14.581], [-4.473, -4.503, 14.619], [-4.855, 0.204, 14.598], [-6.936, -2.689, 14.653], [-4.016, -9.335, 14.666], [-6.582, -7.534, 14.667], [-7.452, 2.056, 14.656], [-9.197, -5.805, 14.693], [-6.821, -5.175, 15.525], [-4.258, -6.941, 15.538], [-4.658, -2.131, 15.587], [-7.644, 4.444, 15.596], [-9.307, -3.332, 15.64], [-2.542, 0.855, 15.642], [-2.137, -3.925, 15.644], [-7.192, -0.321, 15.661], [-5.12, 2.615, 15.691], [-5.522, -6.043, 16.398], [-2.98, -7.825, 16.411], [-8.054, -4.253, 16.404], [-3.408, -3.03, 16.439], [-1.273, -0.044, 16.458], [-8.485, 0.557, 16.436], [-3.824, 1.738, 16.432], [-5.92, -1.236, 16.471], [-6.39, 3.532, 16.475], [-3.21, -5.446, 17.314], [-5.721, -3.641, 17.316], [-7.841, -6.629, 17.336], [-8.264, -1.841, 17.336], [-3.616, -0.662, 17.344], [-5.29, -8.412, 17.338], [-10.397, -4.85, 17.348], [-1.074, -2.427, 17.348], [-6.154, 1.144, 17.374], [-2.966, -7.835, 18.226], [-8.492, 0.552, 18.241], [-6.364, 3.531, 18.264], [-8.053, -4.241, 18.222], [-5.94, -1.241, 18.258], [-3.824, 1.744, 18.245], [-5.526, -6.025, 18.225], [-3.393, -3.048, 18.244], [-1.294, -0.04, 18.254], [-9.32, -3.336, 19.128], [-7.216, -0.349, 19.144], [-5.095, 2.641, 19.15], [-6.788, -5.136, 19.124], [-4.671, -2.148, 19.142], [-2.558, 0.847, 19.15], [-4.246, -6.929, 19.119], [-2.133, -3.944, 19.147], [-7.637, 4.44, 19.151], [-7.0, -2.743, 20.047], [-4.88, 0.254, 20.06], [-6.579, -7.534, 20.049], [-4.46, -4.536, 20.048], [-2.344, -1.545, 20.06], [-4.036, -9.327, 20.053], [-9.538, -0.945, 20.045], [-7.428, 2.044, 20.06], [-9.113, -5.734, 20.055], [-9.326, -3.346, 20.942], [-7.216, -0.346, 20.956], [-5.09, 2.647, 20.96], [-6.789, -5.135, 20.936], [-4.669, -2.147, 20.954], [-2.556, 0.854, 20.96], [-4.247, -6.932, 20.942], [-2.13, -3.94, 20.95], [-7.634, 4.443, 20.969], [-8.056, -4.246, 21.85], [-5.94, -1.247, 21.851], [-3.823, 1.75, 21.868], [-5.521, -6.034, 21.84], [-3.399, -3.041, 21.856], [-1.282, -0.044, 21.867], [-2.979, -7.835, 21.841], [-8.481, 0.553, 21.859], [-6.36, 3.546, 21.863], [-5.732, -3.644, 22.752], [-3.611, -0.643, 22.764], [-5.308, -8.431, 22.757], [-3.192, -5.438, 22.751], [-1.074, -2.444, 22.768], [-10.387, -4.836, 22.761], [-8.27, -1.846, 22.749], [-6.15, 1.152, 22.763], [-7.844, -6.634, 22.759], [-8.056, -4.243, 23.655], [-5.938, -1.244, 23.665], [-3.822, 1.754, 23.676], [-5.526, -6.04, 23.653], [-3.399, -3.039, 23.666], [-1.282, -0.047, 23.692], [-2.981, -7.836, 23.654], [-8.482, 0.553, 23.667], [-6.36, 3.549, 23.691], [-6.793, -5.138, 24.566], [-4.668, -2.146, 24.561], [-2.558, 0.861, 24.589], [-4.257, -6.932, 24.547], [-2.132, -3.938, 24.565], [-7.626, 4.445, 24.593], [-9.318, -3.349, 24.551], [-7.21, -0.345, 24.557], [-5.086, 2.647, 24.588]]}}, {"contact_face": "(0001)", "contact_strains_percent": [-1.0, -3.0], "area_angstrom2": 82.1, "formula": "B80S59Sc51Zn52", "electron_barrier_eV": 1.37, "hole_barrier_eV": 1.98, "interface_energy_J_per_m2": 0.69, "rough_electron_barriers_at_the_semiconductors_upper_and_lower_faces_from_the_field_in_its_middle_eV": [0.74, 2.01], "k_mesh": [6, 2, 1], "largest_force_eV_per_angstrom": 0.102, "relaxation_settled": true, "thickest_mixed_layer_angstrom": 1.1, "contact_atoms": 131, "contact_atoms_over_3.6_angstrom_from_the_semiconductors": 105, "structure_from_the_learned_potential": {"lattice_angstrom": [[0.0, 5.388, 0.0], [-15.24, 0.0, 0.0], [2.213, -0.066, 43.691]], "species": ["B", "B", "B", "B", "B", "B", "B", "B", "B", "B", "B", "B", "B", "B", "B", "B", "B", "B", "B", "B", "Sc", "Sc", "Sc", "Sc", "Sc", "Sc", "Sc", "Sc", "Sc", "Sc", "S", "S", "S", "S", "S", "S", "Zn", "Zn", "Zn", "Zn", "Zn", "Zn", "S", "S", "S", "S", "S", "S", "S", "S", "Zn", "Zn", "Zn", "Zn", "Zn", "Zn", "Zn", "Zn", "S", "S", "S", "S", "S", "S", "S", "S", "Zn", "Zn", "Zn", "Zn", "S", "S", "S", "S", "Zn", "Zn", "Zn", "Zn", "S", "S", "S", "S", "Zn", "Zn", "Zn", "Zn", "S", "S", "S", "S", "Zn", "Zn", "Zn", "Zn", "S", "S", "S", "S", "Zn", "Zn", "Zn", "Zn", "S", "S", "S", "S", "Zn", "Zn", "Zn", "Zn", "S", "S", "S", "S", "Zn", "Zn", "Zn", "Zn", "S", "Zn", "S", "Zn", "Zn", "S", "S", "Zn", "Zn", "S", "S", "S", "Zn", "Zn", "S", "Zn", "Sc", "Zn", "Zn", "S", "S", "S", "S", "S", "Sc", "Sc", "Sc", "Sc", "Sc", "Sc", "Sc", "Sc", "Sc", "Sc", "B", "B", "B", "B", "B", "B", "B", "B", "B", "B", "B", "B", "B", "B", "B", "B", "B", "B", "B", "B", "Sc", "Sc", "Sc", "Sc", "Sc", "Sc", "Sc", "Sc", "Sc", "Sc", "B", "B", "B", "B", "B", "B", "B", "B", "B", "B", "B", "B", "B", "B", "B", "B", "B", "B", "B", "B", "Sc", "Sc", "Sc", "Sc", "Sc", "Sc", "Sc", "Sc", "Sc", "Sc", "B", "B", "B", "B", "B", "B", "B", "B", "B", "B", "B", "B", "B", "B", "B", "B", "B", "B", "B", "B", "Sc", "Sc", "Sc", "Sc", "Sc", "Sc", "Sc", "Sc", "Sc", "Sc"], "cartesian_positions_angstrom": [[-14.627, 5.214, -17.51], [-3.98, 4.398, -17.503], [-8.544, 5.247, -17.492], [-7.017, 4.372, -17.489], [-2.457, 1.683, -17.476], [-10.06, 2.526, -17.487], [-8.549, 1.659, -17.488], [-7.019, 2.574, -17.474], [-11.586, 5.205, -17.476], [-13.098, 2.515, -17.466], [-0.921, 2.555, -17.463], [-5.496, 1.69, -17.462], [-0.906, 4.344, -17.457], [-10.063, 4.317, -17.459], [-14.619, 1.622, -17.435], [-2.472, 5.282, -17.432], [-5.482, 5.294, -17.429], [-11.583, 1.619, -17.433], [-3.98, 2.603, -17.416], [-13.105, 4.301, -17.415], [-7.064, 0.796, -15.759], [-0.929, 0.752, -15.745], [-8.512, 3.466, -15.744], [-10.068, 0.697, -15.741], [-2.442, 3.527, -15.71], [-5.534, 3.535, -15.687], [-14.619, 3.363, -15.667], [-13.111, 0.668, -15.675], [-11.523, 3.384, -15.677], [-3.974, 0.922, -15.581], [-3.977, 4.488, -14.112], [-14.802, 5.106, -14.094], [-1.955, 1.965, -13.901], [-12.973, 2.377, -13.887], [-9.546, 2.201, -13.86], [-5.91, 1.825, -13.825], [-11.518, 5.042, -13.483], [-7.341, 4.718, -13.492], [-9.525, 2.837, -11.482], [-5.618, 2.7, -11.413], [-1.91, 2.743, -11.423], [-13.376, 2.861, -11.431], [-11.416, 4.165, -11.369], [-7.553, 4.04, -11.353], [-0.044, 4.013, -11.348], [-3.797, 3.987, -11.289], [-9.509, 1.415, -9.619], [-13.338, 1.374, -9.603], [-5.696, 1.321, -9.546], [-1.907, 1.304, -9.552], [-0.012, 5.348, -9.523], [-7.609, 5.451, -9.478], [-3.784, 5.329, -9.466], [-11.428, 5.493, -9.457], [-1.891, 2.669, -7.663], [-13.35, 2.697, -7.666], [-5.699, 2.69, -7.644], [-9.522, 2.719, -7.647], [-7.615, 4.052, -7.624], [-11.43, 4.059, -7.629], [0.003, 4.044, -7.581], [-3.8, 4.018, -7.549], [-13.329, 1.362, -5.732], [-9.525, 1.359, -5.738], [-5.718, 1.352, -5.719], [-1.898, 1.354, -5.714], [-11.434, 0.011, -5.712], [-7.618, 0.01, -5.711], [-3.801, 0.017, -5.696], [0.003, 0.013, -5.705], [-11.43, 4.041, -3.81], [-7.62, 4.041, -3.81], [-3.81, 4.041, -3.81], [0.0, 4.041, -3.81], [-9.525, 2.694, -3.81], [-5.715, 2.694, -3.81], [-1.905, 2.694, -3.81], [-13.335, 2.694, -3.81], [-9.525, 1.347, -1.905], [-5.715, 1.347, -1.905], [-1.905, 1.347, -1.905], [-13.335, 1.347, -1.905], [-7.62, 0.0, -1.905], [-3.81, 0.0, -1.905], [0.0, 0.0, -1.905], [-11.43, 0.0, -1.905], [-7.62, 4.041, 0.0], [-3.81, 4.041, 0.0], [0.0, 4.041, 0.0], [-11.43, 4.041, 0.0], [-5.715, 2.694, 0.0], [-1.905, 2.694, 0.0], [-13.335, 2.694, 0.0], [-9.525, 2.694, 0.0], [-5.715, 1.347, 1.905], [-1.905, 1.347, 1.905], [-13.335, 1.347, 1.905], [-9.525, 1.347, 1.905], [-3.81, 0.0, 1.905], [0.0, 0.0, 1.905], [-11.43, 0.0, 1.905], [-7.62, 0.0, 1.905], [-3.81, 4.041, 3.81], [0.0, 4.041, 3.81], [-11.43, 4.041, 3.81], [-7.62, 4.041, 3.81], [-1.905, 2.694, 3.81], [-13.335, 2.694, 3.81], [-9.525, 2.694, 3.81], [-5.715, 2.694, 3.81], [-1.907, 1.354, 5.728], [-13.35, 1.319, 5.674], [-9.505, 1.305, 5.697], [-5.723, 1.365, 5.736], [-0.016, -0.026, 5.735], [-11.43, -0.0, 5.686], [-7.601, -0.029, 5.732], [-3.82, 0.006, 5.723], [-11.384, 3.894, 7.523], [-1.919, 2.77, 7.565], [-3.827, 4.092, 7.7], [-13.387, 2.676, 7.538], [-5.736, 2.761, 7.6], [-7.659, 4.066, 7.714], [0.001, 4.077, 7.729], [-9.447, 2.597, 7.593], [-11.271, 5.31, 9.251], [-13.194, 1.175, 9.287], [-5.797, 1.295, 9.419], [-1.928, 1.443, 9.458], [-3.818, 5.463, 9.612], [-0.001, 5.494, 9.656], [-9.557, 1.42, 9.613], [-7.704, 5.334, 9.695], [-11.632, 2.223, 11.013], [-5.933, 1.877, 11.592], [-1.888, 2.313, 11.596], [-7.737, 4.349, 11.846], [-11.308, 4.659, 11.81], [-3.945, 4.761, 11.907], [-0.375, 5.053, 11.945], [-13.846, 2.436, 12.075], [-9.422, 3.419, 13.646], [-1.818, 0.642, 13.772], [-7.819, 0.728, 13.748], [-13.964, 0.639, 13.764], [-0.244, 3.327, 13.774], [-6.299, 3.421, 13.777], [-3.28, 3.333, 13.834], [-4.809, 0.724, 13.849], [-12.395, 3.364, 13.856], [-10.886, 0.73, 13.851], [-0.236, 1.551, 15.48], [-7.86, 2.515, 15.464], [-9.362, 5.183, 15.471], [-1.76, 4.256, 15.507], [-13.958, 4.259, 15.497], [-6.341, 5.193, 15.499], [-7.858, 4.296, 15.499], [-9.362, 1.612, 15.5], [-12.423, 5.179, 15.515], [-3.28, 1.567, 15.538], [-0.243, 5.151, 15.529], [-12.433, 1.576, 15.526], [-10.882, 4.285, 15.519], [-4.808, 4.284, 15.542], [-10.88, 2.498, 15.531], [-3.288, 5.159, 15.551], [-6.34, 1.606, 15.536], [-4.816, 2.493, 15.545], [-1.758, 2.455, 15.553], [-13.953, 2.456, 15.549], [-1.755, 0.679, 17.322], [-0.234, 3.372, 17.316], [-4.813, 0.692, 17.324], [-3.281, 3.378, 17.328], [-7.857, 0.7, 17.3], [-6.339, 3.393, 17.313], [-10.895, 0.692, 17.306], [-9.371, 3.392, 17.305], [-13.952, 0.679, 17.317], [-12.425, 3.382, 17.315], [-0.232, 1.582, 19.092], [-13.948, 4.275, 19.089], [-3.281, 1.584, 19.093], [-1.756, 4.276, 19.094], [-6.332, 1.588, 19.09], [-4.807, 4.28, 19.092], [-9.376, 1.587, 19.084], [-7.854, 4.282, 19.087], [-12.423, 1.583, 19.086], [-10.899, 4.279, 19.085], [-0.233, 5.174, 19.096], [-13.948, 2.48, 19.092], [-3.282, 5.178, 19.096], [-1.756, 2.481, 19.098], [-6.332, 5.182, 19.089], [-4.808, 2.486, 19.093], [-9.377, 5.181, 19.084], [-7.855, 2.487, 19.085], [-12.423, 5.177, 19.088], [-10.9, 2.484, 19.084], [-1.756, 0.693, 20.88], [-0.231, 3.386, 20.88], [-4.807, 0.694, 20.876], [-3.281, 3.388, 20.878], [-7.856, 0.691, 20.874], [-6.332, 3.387, 20.875], [-10.902, 0.688, 20.874], [-9.379, 3.383, 20.873], [-13.947, 0.69, 20.88], [-12.424, 3.382, 20.876], [-0.231, 1.591, 22.662], [-13.946, 4.281, 22.663], [-3.28, 1.594, 22.656], [-1.756, 4.288, 22.657], [-6.329, 1.587, 22.655], [-4.804, 4.286, 22.655], [-9.377, 1.58, 22.657], [-7.854, 4.277, 22.656], [-12.423, 1.582, 22.662], [-10.9, 4.274, 22.66], [-0.232, 5.184, 22.664], [-13.948, 2.486, 22.664], [-3.28, 5.187, 22.659], [-1.756, 2.494, 22.662], [-6.329, 5.182, 22.655], [-4.804, 2.491, 22.657], [-9.378, 5.173, 22.654], [-7.854, 2.482, 22.654], [-12.424, 5.176, 22.659], [-10.9, 2.479, 22.657], [-1.76, 0.715, 24.444], [-0.236, 3.401, 24.449], [-4.801, 0.705, 24.436], [-3.28, 3.406, 24.443], [-7.858, 0.681, 24.434], [-6.33, 3.388, 24.429], [-10.896, 0.674, 24.446], [-9.38, 3.369, 24.443], [-13.949, 0.694, 24.446], [-12.42, 3.373, 24.446]]}, "structure_relaxed_in_r2scan": {"lattice_angstrom": [[0.0, 5.388, 0.0], [-15.24, 0.0, 0.0], [2.206, -0.067, 43.633]], "species": ["B", "B", "B", "B", "B", "B", "B", "B", "B", "B", "B", "B", "B", "B", "B", "B", "B", "B", "B", "B", "Sc", "Sc", "Sc", "Sc", "Sc", "Sc", "Sc", "Sc", "Sc", "Sc", "S", "S", "S", "S", "S", "S", "Zn", "Zn", "Zn", "Zn", "Zn", "Zn", "S", "S", "S", "S", "S", "S", "S", "S", "Zn", "Zn", "Zn", "Zn", "Zn", "Zn", "Zn", "Zn", "S", "S", "S", "S", "S", "S", "S", "S", "Zn", "Zn", "Zn", "Zn", "S", "S", "S", "S", "Zn", "Zn", "Zn", "Zn", "S", "S", "S", "S", "Zn", "Zn", "Zn", "Zn", "S", "S", "S", "S", "Zn", "Zn", "Zn", "Zn", "S", "S", "S", "S", "Zn", "Zn", "Zn", "Zn", "S", "S", "S", "S", "Zn", "Zn", "Zn", "Zn", "S", "S", "S", "S", "Zn", "Zn", "Zn", "Zn", "S", "Zn", "S", "Zn", "Zn", "S", "S", "Zn", "Zn", "S", "S", "S", "Zn", "Zn", "S", "Zn", "Sc", "Zn", "Zn", "S", "S", "S", "S", "S", "Sc", "Sc", "Sc", "Sc", "Sc", "Sc", "Sc", "Sc", "Sc", "Sc", "B", "B", "B", "B", "B", "B", "B", "B", "B", "B", "B", "B", "B", "B", "B", "B", "B", "B", "B", "B", "Sc", "Sc", "Sc", "Sc", "Sc", "Sc", "Sc", "Sc", "Sc", "Sc", "B", "B", "B", "B", "B", "B", "B", "B", "B", "B", "B", "B", "B", "B", "B", "B", "B", "B", "B", "B", "Sc", "Sc", "Sc", "Sc", "Sc", "Sc", "Sc", "Sc", "Sc", "Sc", "B", "B", "B", "B", "B", "B", "B", "B", "B", "B", "B", "B", "B", "B", "B", "B", "B", "B", "B", "B", "Sc", "Sc", "Sc", "Sc", "Sc", "Sc", "Sc", "Sc", "Sc", "Sc"], "cartesian_positions_angstrom": [[-14.627, 5.217, -17.482], [-3.972, 4.379, -17.469], [-8.537, 5.247, -17.447], [-7.01, 4.362, -17.446], [-2.44, 1.678, -17.452], [-10.053, 2.534, -17.448], [-8.544, 1.659, -17.461], [-7.014, 2.569, -17.459], [-11.583, 5.219, -17.436], [-13.095, 2.527, -17.435], [-0.919, 2.551, -17.44], [-5.488, 1.674, -17.429], [-0.91, 4.344, -17.426], [-10.059, 4.33, -17.432], [-14.626, 1.631, -17.427], [-2.451, 5.269, -17.41], [-5.481, 5.268, -17.442], [-11.58, 1.628, -17.444], [-3.966, 2.586, -17.415], [-13.106, 4.315, -17.424], [-7.046, 0.793, -15.789], [-0.915, 0.751, -15.74], [-8.521, 3.462, -15.745], [-10.06, 0.706, -15.749], [-2.448, 3.513, -15.699], [-5.534, 3.489, -15.69], [-14.603, 3.365, -15.671], [-13.111, 0.689, -15.692], [-11.518, 3.388, -15.7], [-3.959, 0.903, -15.578], [-4.032, 4.455, -14.095], [-14.753, 5.121, -14.077], [-1.987, 1.925, -13.875], [-12.941, 2.373, -13.86], [-9.542, 2.177, -13.844], [-5.964, 1.785, -13.775], [-11.554, 5.107, -13.47], [-7.297, 4.827, -13.484], [-9.529, 2.838, -11.515], [-5.635, 2.681, -11.433], [-1.918, 2.721, -11.464], [-13.379, 2.854, -11.454], [-11.421, 4.178, -11.375], [-7.562, 4.055, -11.371], [-0.052, 4.006, -11.35], [-3.806, 3.971, -11.292], [-9.507, 1.425, -9.622], [-13.34, 1.379, -9.601], [-5.699, 1.32, -9.539], [-1.907, 1.309, -9.552], [-0.012, 5.353, -9.537], [-7.615, 5.447, -9.498], [-3.783, 5.334, -9.485], [-11.425, 5.499, -9.473], [-1.892, 2.677, -7.676], [-13.348, 2.706, -7.677], [-5.7, 2.699, -7.654], [-9.522, 2.724, -7.66], [-7.617, 4.058, -7.624], [-11.427, 4.067, -7.631], [0.004, 4.048, -7.587], [-3.801, 4.024, -7.557], [-13.327, 1.364, -5.732], [-9.525, 1.363, -5.738], [-5.719, 1.355, -5.718], [-1.898, 1.356, -5.715], [-11.433, 0.011, -5.722], [-7.618, 0.011, -5.722], [-3.801, 0.017, -5.709], [0.003, 0.012, -5.717], [-11.43, 4.041, -3.81], [-7.62, 4.041, -3.81], [-3.81, 4.041, -3.81], [0.0, 4.041, -3.81], [-9.525, 2.694, -3.81], [-5.715, 2.694, -3.81], [-1.905, 2.694, -3.81], [-13.335, 2.694, -3.81], [-9.525, 1.347, -1.905], [-5.715, 1.347, -1.905], [-1.905, 1.347, -1.905], [-13.335, 1.347, -1.905], [-7.62, 0.0, -1.905], [-3.81, 0.0, -1.905], [0.0, 0.0, -1.905], [-11.43, 0.0, -1.905], [-7.62, 4.041, 0.0], [-3.81, 4.041, 0.0], [0.0, 4.041, 0.0], [-11.43, 4.041, 0.0], [-5.715, 2.694, 0.0], [-1.905, 2.694, 0.0], [-13.335, 2.694, 0.0], [-9.525, 2.694, 0.0], [-5.715, 1.347, 1.905], [-1.905, 1.347, 1.905], [-13.335, 1.347, 1.905], [-9.525, 1.347, 1.905], [-3.81, 0.0, 1.905], [0.0, 0.0, 1.905], [-11.43, 0.0, 1.905], [-7.62, 0.0, 1.905], [-3.81, 4.041, 3.81], [0.0, 4.041, 3.81], [-11.43, 4.041, 3.81], [-7.62, 4.041, 3.81], [-1.905, 2.694, 3.81], [-13.335, 2.694, 3.81], [-9.525, 2.694, 3.81], [-5.715, 2.694, 3.81], [-1.908, 1.356, 5.724], [-13.35, 1.318, 5.67], [-9.506, 1.309, 5.697], [-5.724, 1.367, 5.732], [-0.019, -0.027, 5.744], [-11.43, 0.003, 5.689], [-7.6, -0.027, 5.736], [-3.82, 0.009, 5.73], [-11.386, 3.898, 7.524], [-1.923, 2.766, 7.576], [-3.831, 4.092, 7.697], [-13.39, 2.675, 7.541], [-5.736, 2.755, 7.61], [-7.653, 4.073, 7.714], [0.0, 4.073, 7.727], [-9.442, 2.606, 7.597], [-11.286, 5.307, 9.259], [-13.2, 1.184, 9.284], [-5.795, 1.315, 9.433], [-1.927, 1.438, 9.46], [-3.822, 5.458, 9.626], [0.003, 5.496, 9.67], [-9.554, 1.414, 9.589], [-7.689, 5.339, 9.723], [-11.599, 2.241, 11.025], [-5.864, 1.99, 11.6], [-1.882, 2.339, 11.591], [-7.703, 4.338, 11.86], [-11.278, 4.677, 11.784], [-3.958, 4.745, 11.889], [-0.378, 5.045, 11.949], [-13.818, 2.424, 12.082], [-9.406, 3.418, 13.708], [-1.803, 0.652, 13.827], [-7.828, 0.703, 13.783], [-13.971, 0.653, 13.807], [-0.234, 3.338, 13.812], [-6.313, 3.414, 13.839], [-3.284, 3.347, 13.845], [-4.809, 0.708, 13.866], [-12.393, 3.382, 13.869], [-10.9, 0.707, 13.868], [-0.232, 1.564, 15.504], [-7.86, 2.498, 15.488], [-9.366, 5.186, 15.484], [-1.761, 4.259, 15.525], [-13.954, 4.26, 15.52], [-6.335, 5.19, 15.507], [-7.859, 4.288, 15.51], [-9.369, 1.606, 15.498], [-12.424, 5.175, 15.52], [-3.283, 1.576, 15.53], [-0.239, 5.153, 15.528], [-12.429, 1.585, 15.527], [-10.892, 4.284, 15.527], [-4.803, 4.281, 15.541], [-10.889, 2.492, 15.533], [-3.29, 5.162, 15.538], [-6.339, 1.601, 15.529], [-4.813, 2.491, 15.528], [-1.758, 2.466, 15.532], [-13.948, 2.464, 15.554], [-1.757, 0.677, 17.32], [-0.234, 3.369, 17.323], [-4.812, 0.694, 17.322], [-3.28, 3.373, 17.325], [-7.856, 0.7, 17.303], [-6.334, 3.39, 17.319], [-10.895, 0.692, 17.307], [-9.375, 3.384, 17.307], [-13.949, 0.679, 17.317], [-12.423, 3.38, 17.32], [-0.232, 1.582, 19.088], [-13.948, 4.276, 19.092], [-3.28, 1.586, 19.092], [-1.757, 4.278, 19.089], [-6.332, 1.589, 19.084], [-4.807, 4.282, 19.088], [-9.378, 1.588, 19.079], [-7.854, 4.283, 19.078], [-12.424, 1.584, 19.088], [-10.899, 4.28, 19.083], [-0.233, 5.174, 19.086], [-13.948, 2.48, 19.087], [-3.281, 5.177, 19.087], [-1.758, 2.48, 19.087], [-6.331, 5.18, 19.083], [-4.806, 2.485, 19.084], [-9.377, 5.178, 19.084], [-7.854, 2.487, 19.084], [-12.424, 5.175, 19.079], [-10.9, 2.482, 19.088], [-1.754, 0.69, 20.863], [-0.232, 3.382, 20.866], [-4.805, 0.691, 20.858], [-3.282, 3.385, 20.862], [-7.854, 0.688, 20.857], [-6.331, 3.385, 20.86], [-10.9, 0.684, 20.858], [-9.378, 3.38, 20.86], [-13.948, 0.685, 20.862], [-12.426, 3.378, 20.864], [-0.233, 1.589, 22.641], [-13.948, 4.28, 22.644], [-3.279, 1.593, 22.642], [-1.755, 4.287, 22.641], [-6.329, 1.587, 22.637], [-4.804, 4.287, 22.638], [-9.378, 1.581, 22.633], [-7.854, 4.278, 22.633], [-12.426, 1.581, 22.637], [-10.902, 4.273, 22.635], [-0.233, 5.181, 22.64], [-13.949, 2.482, 22.642], [-3.28, 5.186, 22.633], [-1.755, 2.489, 22.637], [-6.328, 5.18, 22.634], [-4.803, 2.489, 22.636], [-9.378, 5.172, 22.641], [-7.854, 2.48, 22.638], [-12.426, 5.174, 22.637], [-10.902, 2.477, 22.644], [-1.758, 0.706, 24.417], [-0.232, 3.395, 24.418], [-4.8, 0.699, 24.401], [-3.277, 3.401, 24.407], [-7.854, 0.673, 24.4], [-6.33, 3.388, 24.395], [-10.9, 0.669, 24.409], [-9.381, 3.368, 24.404], [-13.952, 0.687, 24.418], [-12.424, 3.37, 24.411]]}}], "notes_on_the_results": {"notes": ["in cells 1, 2, 3 and 4 the two interfaces together are rich in the semiconductor's anions, as the search could choose among a face's endings and add atoms; a real contact with fewer to draw on could have another barrier", "the search could add or remove atoms at the chemical potentials given, as if from a reservoir, and the interface energy includes what that gained; had the two crystals been their only source, with pure elements left over, the same cells would give 2.49 J/m², or less if those elements reacted in turn", "the calculated gap is 0.2 to 0.4 eV narrower than the measured one"]}, "run_times": ["structure search with the learned potential PET-MAD, 7 runs (155 to 293 atoms): 648 to 1,443 s each on 16 vCPUs (AMD EPYC).", "r²SCAN relaxation in our DFT code, 3 runs (279 to 293 atoms): 390 to 1,313 s each on 60 vCPUs (AMD EPYC).", "r²SCAN single point in our DFT code (281 atoms): 510 s on 60 vCPUs (AMD EPYC).", "r²SCAN single point in our DFT code, 3 runs (242 to 293 atoms): 181 to 287 s each on 60 vCPUs (AMD EPYC).", "r²SCAN relaxation in our DFT code (242 atoms): 548 s on 16 vCPUs (AMD EPYC)."]}